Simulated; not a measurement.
{"series": "A free film of tetragonal (P4₂/nmc) Hf0.5Zr0.5O2 with (100) faces, 8 layers of cations thick, at its crystal's own lattice, with both faces ended alike", "what_changes": "the ending", "about": "These values are gathered from the members' own records, and the series may have further members that aren't given here. A pair of members is compared in the methods that have both. The methods disagree on it if two put it in opposite orders, each by more than any stated margin, and it's otherwise too close to tell if one is within that margin. Signs are counted likewise. A percentage is null where the mean size is within the margin. Agreement between methods doesn't show that they're right.", "quantities": [{"quantity": "the film's gap, in eV", "methods_and_checks": [{"for": ["bare"], "about": "Single points, in VASP unless another code is named, on r²SCAN+rVV10 structures that the learned potential PET-MAD searched, at 0 K with static nuclei. One-shot HSE06 is HSE06's energy and levels on r²SCAN+rVV10's orbitals, without self-consistency. The crystals' ionisation energies in HSE06, one-shot or self-consistent, against 9 from photoemission on oxides and GaN: 7% off on average (our mark is 10%), and 3 are too large in size; the changes between them are 71% off (mark 50%), and 24 of 27 go the right way. This missed our marks. A search with twice the effort, from another seed, found a lower form, by over 0.02 J/m², in 0 of 40 bare films that keep their phase. The largest gain was 0.00 J/m², or 0% of their mean surface energy. The records give the forms so found, but a film with no such start may have missed as much. One-shot gaps are wider than self-consistent ones by 10% in TiO2, 32% in CeO2, and within 5% of them in our other compounds that had both."}, {"for": ["1 × (H2O taken up) on each face", "2 × (H2O taken up) on each face", "3 × (H2O taken up) on each face", "4 × (H2O taken up) on each face", "5 × (H2O taken up) on each face", "1 × (HF taken up) on each face", "3 × (HF taken up) on each face", "1 × (HCl taken up) on each face", "3 × (HCl taken up) on each face", "1 × (NH3 taken up) on each face", "3 × (NH3 taken up) on each face", "1 × (O replaced by NH) on each face", "3 × (O replaced by NH) on each face"], "about": "Single points, in VASP unless another code is named, on r²SCAN+rVV10 structures that the learned potential PET-MAD searched, at 0 K with static nuclei. One-shot HSE06 is HSE06's energy and levels on r²SCAN+rVV10's orbitals, without self-consistency. The crystals' ionisation energies in HSE06, one-shot or self-consistent, against 9 from photoemission on oxides and GaN: 7% off on average (our mark is 10%), and 3 are too large in size; the changes between them are 71% off (mark 50%), and 24 of 27 go the right way. This missed our marks. A search with twice the effort, from another seed, found a lower form, by over 0.02 J/m², in 3 of 34 films with an ending or moved ions that keep their phase. The largest gain was 0.09 J/m², or 8% of their mean surface energy. The records give the forms so found, but a film with no such start may have missed as much. With hydrogen on the faces, the levels depend on which of several nearly tied arrangements is lowest. In 33 of our first 94 watered films with several forms, those within 0.1 eV of each other differed by over 0.5 eV in the vacuum's step, and by up to 1.9 eV, or 30% of an ionisation energy. One-shot gaps are wider than self-consistent ones by 10% in TiO2, 32% in CeO2, and within 5% of them in our other compounds that had both."}, {"for": ["1 × (O replaced by 2 F) on each face", "2 × (O replaced by 2 F) on each face", "3 × (O replaced by 2 F) on each face", "1 × (O replaced by 2 Cl) on each face", "1 × (3 O replaced by 2 N) on each face", "1 × (O added as a peroxide) on each face", "3 × (O added as a peroxide) on each face"], "about": "Single points, in VASP unless another code is named, on r²SCAN+rVV10 structures that the learned potential PET-MAD searched, at 0 K with static nuclei. One-shot HSE06 is HSE06's energy and levels on r²SCAN+rVV10's orbitals, without self-consistency. The crystals' ionisation energies in HSE06, one-shot or self-consistent, against 9 from photoemission on oxides and GaN: 7% off on average (our mark is 10%), and 3 are too large in size; the changes between them are 71% off (mark 50%), and 24 of 27 go the right way. This missed our marks. A search with twice the effort, from another seed, found a lower form, by over 0.02 J/m², in 3 of 34 films with an ending or moved ions that keep their phase. The largest gain was 0.09 J/m², or 8% of their mean surface energy. The records give the forms so found, but a film with no such start may have missed as much. One-shot gaps are wider than self-consistent ones by 10% in TiO2, 32% in CeO2, and within 5% of them in our other compounds that had both."}], "members": [{"member": "bare", "note": "A film that we count as having left this phase is 0.30 J/m² lower in r²SCAN+rVV10. Any faces with which it leaves its phase are passed over, so its faces needn't be those that it has at other thicknesses.", "r²SCAN+rVV10": 3.65, "one-shot HSE06": 4.87, "HSE06": 4.75}, {"member": "1 × (H2O taken up) on each face", "note": "A film that we count as having left this phase is 0.05 J/m² lower in r²SCAN+rVV10. The bare film that its change counts from is only metastable, 0.30 J/m² over one that has left the phase, in r²SCAN+rVV10.", "r²SCAN+rVV10": 4.55, "one-shot HSE06": 5.82}, {"member": "2 × (H2O taken up) on each face", "note": "The bare film that its change counts from is only metastable, 0.30 J/m² over one that has left the phase, in r²SCAN+rVV10.", "r²SCAN+rVV10": 4.65, "one-shot HSE06": 5.5}, {"member": "3 × (H2O taken up) on each face", "note": "A film that we count as having left this phase is 0.05 J/m² lower in r²SCAN+rVV10. The bare film that its change counts from is only metastable, 0.30 J/m² over one that has left the phase, in r²SCAN+rVV10. Some of its molecules are on no cation, and its levels depend on how those are turned, so they aren't compared."}, {"member": "4 × (H2O taken up) on each face", "note": "A film that we count as having left this phase is 0.04 J/m² lower in r²SCAN+rVV10. The bare film that its change counts from is only metastable, 0.30 J/m² over one that has left the phase, in r²SCAN+rVV10. Some of its molecules are on no cation, and its levels depend on how those are turned, so they aren't compared."}, {"member": "5 × (H2O taken up) on each face", "note": "A film that we count as having left this phase is 0.02 J/m² lower in r²SCAN+rVV10. The bare film that its change counts from is only metastable, 0.30 J/m² over one that has left the phase, in r²SCAN+rVV10. Some of its molecules are on no cation, and its levels depend on how those are turned, so they aren't compared."}, {"member": "1 × (HF taken up) on each face", "note": "A film that we count as having left this phase is 0.01 J/m² lower in r²SCAN+rVV10. The bare film that its change counts from is only metastable, 0.30 J/m² over one that has left the phase, in r²SCAN+rVV10.", "r²SCAN+rVV10": 4.62, "one-shot HSE06": 5.85, "HSE06": 5.76}, {"member": "3 × (HF taken up) on each face", "note": "A film that we count as having left this phase is 0.11 J/m² lower in r²SCAN+rVV10. Any faces with which it leaves its phase are passed over, so its faces needn't be those that it has at other thicknesses. It was cut through a plane of cations, which left at least one face grooved or stepped, with its outer plane only partly filled. Its layers here are equal groups of cations in order of their heights as cut, and one may span two planes. It lies on another cut of the crystal than the one that breaks the fewest bonds, on which it ended higher or left its phase. Like films may lie on either cut, and a difference between them can be mainly due to that. The bare film that its change counts from lies on another cut of the crystal, so that change includes rearranging the film from one cut to the other. The bare film that its change counts from is only metastable, 0.30 J/m² over one that has left the phase, in r²SCAN+rVV10.", "r²SCAN+rVV10": 4.84, "one-shot HSE06": 6.1}, {"member": "1 × (HCl taken up) on each face", "note": "The bare film that its change counts from is only metastable, 0.30 J/m² over one that has left the phase, in r²SCAN+rVV10.", "r²SCAN+rVV10": 4.55, "one-shot HSE06": 5.75}, {"member": "3 × (HCl taken up) on each face", "note": "The bare film that its change counts from is only metastable, 0.30 J/m² over one that has left the phase, in r²SCAN+rVV10. Some of its molecules are on no cation, and its levels depend on how those are turned, so they aren't compared."}, {"member": "1 × (NH3 taken up) on each face", "note": "A film that we count as having left this phase is 0.09 J/m² lower in r²SCAN+rVV10. The bare film that its change counts from is only metastable, 0.30 J/m² over one that has left the phase, in r²SCAN+rVV10.", "r²SCAN+rVV10": 4.05, "one-shot HSE06": 5.16}, {"member": "3 × (NH3 taken up) on each face", "note": "The bare film that its change counts from is only metastable, 0.30 J/m² over one that has left the phase, in r²SCAN+rVV10. Some of its molecules are on no cation, and its levels depend on how those are turned, so they aren't compared."}, {"member": "1 × (O replaced by 2 F) on each face", "note": "A film that we count as having left this phase is 0.05 J/m² lower in r²SCAN+rVV10. The bare film that its change counts from is only metastable, 0.30 J/m² over one that has left the phase, in r²SCAN+rVV10.", "r²SCAN+rVV10": 4.62, "one-shot HSE06": 5.87, "HSE06": 5.78}, {"member": "2 × (O replaced by 2 F) on each face", "note": "A film that we count as having left this phase is 0.15 J/m² lower in r²SCAN+rVV10. Any faces with which it leaves its phase are passed over, so its faces needn't be those that it has at other thicknesses. The bare film that its change counts from is only metastable, 0.30 J/m² over one that has left the phase, in r²SCAN+rVV10.", "r²SCAN+rVV10": 4.95, "one-shot HSE06": 6.2}, {"member": "3 × (O replaced by 2 F) on each face", "note": "It was cut through a plane of cations, which left at least one face grooved or stepped, with its outer plane only partly filled. Its layers here are equal groups of cations in order of their heights as cut, and one may span two planes. It lies on another cut of the crystal than the one that breaks the fewest bonds, on which it ended higher or left its phase. Like films may lie on either cut, and a difference between them can be mainly due to that. The bare film that its change counts from lies on another cut of the crystal, so that change includes rearranging the film from one cut to the other. The bare film that its change counts from is only metastable, 0.30 J/m² over one that has left the phase, in r²SCAN+rVV10.", "r²SCAN+rVV10": 4.9, "one-shot HSE06": 6.17}, {"member": "1 × (O replaced by 2 Cl) on each face", "note": "The bare film that its change counts from is only metastable, 0.30 J/m² over one that has left the phase, in r²SCAN+rVV10.", "r²SCAN+rVV10": 3.89, "one-shot HSE06": 5.05}, {"member": "1 × (O replaced by NH) on each face", "note": "A film that we count as having left this phase is 0.11 J/m² lower in r²SCAN+rVV10. Any faces with which it leaves its phase are passed over, so its faces needn't be those that it has at other thicknesses. The bare film that its change counts from is only metastable, 0.30 J/m² over one that has left the phase, in r²SCAN+rVV10.", "r²SCAN+rVV10": 3.96, "one-shot HSE06": 5.08, "HSE06": 4.95}, {"member": "3 × (O replaced by NH) on each face", "note": "A film that we count as having left this phase is 0.11 J/m² lower in r²SCAN+rVV10. Any faces with which it leaves its phase are passed over, so its faces needn't be those that it has at other thicknesses. The bare film that its change counts from is only metastable, 0.30 J/m² over one that has left the phase, in r²SCAN+rVV10.", "r²SCAN+rVV10": 3.77, "one-shot HSE06": 4.57, "HSE06": 4.4}, {"member": "1 × (3 O replaced by 2 N) on each face", "note": "A film that we count as having left this phase is 0.16 J/m² lower in r²SCAN+rVV10. Any faces with which it leaves its phase are passed over, so its faces needn't be those that it has at other thicknesses. The bare film that its change counts from is only metastable, 0.30 J/m² over one that has left the phase, in r²SCAN+rVV10.", "r²SCAN+rVV10": 3.49, "one-shot HSE06": 4.43, "HSE06": 4.36}, {"member": "1 × (O added as a peroxide) on each face", "note": "A film that we count as having left this phase is 0.25 J/m² lower in r²SCAN+rVV10. Any faces with which it leaves its phase are passed over, so its faces needn't be those that it has at other thicknesses. The bare film that its change counts from is only metastable, 0.30 J/m² over one that has left the phase, in r²SCAN+rVV10.", "r²SCAN+rVV10": 3.82, "one-shot HSE06": 5.13, "HSE06": 5.03}, {"member": "3 × (O added as a peroxide) on each face", "note": "A film that we count as having left this phase is 0.21 J/m² lower in r²SCAN+rVV10. Any faces with which it leaves its phase are passed over, so its faces needn't be those that it has at other thicknesses. The bare film that its change counts from is only metastable, 0.30 J/m² over one that has left the phase, in r²SCAN+rVV10.", "r²SCAN+rVV10": 3.04, "one-shot HSE06": 4.5}], "agreement": {"margin": 0.05, "all methods": {"on_each_member's_sign": {"agree": 16, "disagree": 0}, "on_each_pair's_order": {"agree": 103, "disagree": 6, "too_close_to_tell": 11}}, "one-shot HSE06 against r²SCAN+rVV10": {"on_each_member's_sign": {"agree": 16, "disagree": 0}, "on_each_pair's_order": {"agree": 104, "disagree": 5, "too_close_to_tell": 11}, "mean_difference": 1.17, "mean_absolute_difference_as_percent_of_the_mean_size": 27.8, "mean_absolute_difference_in_changes_between_members_as_percent_of_their_mean_size": 28.3}, "HSE06 against r²SCAN+rVV10": {"on_each_member's_sign": {"agree": 7, "disagree": 0}, "on_each_pair's_order": {"agree": 16, "disagree": 2, "too_close_to_tell": 3}, "mean_difference": 1.01, "mean_absolute_difference_as_percent_of_the_mean_size": 25.4, "mean_absolute_difference_in_changes_between_members_as_percent_of_their_mean_size": 44.7}}}, {"quantity": "the crystal's ionisation energy through the film's faces, as their mean, in eV", "methods_and_checks": [{"for": ["bare"], "about": "Single points, in VASP unless another code is named, on r²SCAN+rVV10 structures that the learned potential PET-MAD searched, at 0 K with static nuclei. One-shot HSE06 is HSE06's energy and levels on r²SCAN+rVV10's orbitals, without self-consistency. The crystals' ionisation energies in HSE06, one-shot or self-consistent, against 9 from photoemission on oxides and GaN: 7% off on average (our mark is 10%), and 3 are too large in size; the changes between them are 71% off (mark 50%), and 24 of 27 go the right way. This missed our marks. A search with twice the effort, from another seed, found a lower form, by over 0.02 J/m², in 0 of 40 bare films that keep their phase. The largest gain was 0.00 J/m², or 0% of their mean surface energy. The records give the forms so found, but a film with no such start may have missed as much. One-shot gaps are wider than self-consistent ones by 10% in TiO2, 32% in CeO2, and within 5% of them in our other compounds that had both."}, {"for": ["1 × (H2O taken up) on each face", "2 × (H2O taken up) on each face", "3 × (H2O taken up) on each face", "4 × (H2O taken up) on each face", "5 × (H2O taken up) on each face", "1 × (HF taken up) on each face", "3 × (HF taken up) on each face", "1 × (HCl taken up) on each face", "3 × (HCl taken up) on each face", "1 × (NH3 taken up) on each face", "3 × (NH3 taken up) on each face", "1 × (O replaced by NH) on each face", "3 × (O replaced by NH) on each face"], "about": "Single points, in VASP unless another code is named, on r²SCAN+rVV10 structures that the learned potential PET-MAD searched, at 0 K with static nuclei. One-shot HSE06 is HSE06's energy and levels on r²SCAN+rVV10's orbitals, without self-consistency. The crystals' ionisation energies in HSE06, one-shot or self-consistent, against 9 from photoemission on oxides and GaN: 7% off on average (our mark is 10%), and 3 are too large in size; the changes between them are 71% off (mark 50%), and 24 of 27 go the right way. This missed our marks. A search with twice the effort, from another seed, found a lower form, by over 0.02 J/m², in 3 of 34 films with an ending or moved ions that keep their phase. The largest gain was 0.09 J/m², or 8% of their mean surface energy. The records give the forms so found, but a film with no such start may have missed as much. With hydrogen on the faces, the levels depend on which of several nearly tied arrangements is lowest. In 33 of our first 94 watered films with several forms, those within 0.1 eV of each other differed by over 0.5 eV in the vacuum's step, and by up to 1.9 eV, or 30% of an ionisation energy. One-shot gaps are wider than self-consistent ones by 10% in TiO2, 32% in CeO2, and within 5% of them in our other compounds that had both."}, {"for": ["1 × (O replaced by 2 F) on each face", "2 × (O replaced by 2 F) on each face", "3 × (O replaced by 2 F) on each face", "1 × (O replaced by 2 Cl) on each face", "1 × (3 O replaced by 2 N) on each face", "1 × (O added as a peroxide) on each face", "3 × (O added as a peroxide) on each face"], "about": "Single points, in VASP unless another code is named, on r²SCAN+rVV10 structures that the learned potential PET-MAD searched, at 0 K with static nuclei. One-shot HSE06 is HSE06's energy and levels on r²SCAN+rVV10's orbitals, without self-consistency. The crystals' ionisation energies in HSE06, one-shot or self-consistent, against 9 from photoemission on oxides and GaN: 7% off on average (our mark is 10%), and 3 are too large in size; the changes between them are 71% off (mark 50%), and 24 of 27 go the right way. This missed our marks. A search with twice the effort, from another seed, found a lower form, by over 0.02 J/m², in 3 of 34 films with an ending or moved ions that keep their phase. The largest gain was 0.09 J/m², or 8% of their mean surface energy. The records give the forms so found, but a film with no such start may have missed as much. One-shot gaps are wider than self-consistent ones by 10% in TiO2, 32% in CeO2, and within 5% of them in our other compounds that had both."}], "members": [{"member": "bare", "note": "A film that we count as having left this phase is 0.30 J/m² lower in r²SCAN+rVV10. Any faces with which it leaves its phase are passed over, so its faces needn't be those that it has at other thicknesses.", "r²SCAN+rVV10": 7.23, "one-shot HSE06": 7.93, "HSE06": 7.9}, {"member": "1 × (H2O taken up) on each face", "note": "A film that we count as having left this phase is 0.05 J/m² lower in r²SCAN+rVV10. The bare film that its change counts from is only metastable, 0.30 J/m² over one that has left the phase, in r²SCAN+rVV10.", "r²SCAN+rVV10": 6.79, "one-shot HSE06": 7.49}, {"member": "2 × (H2O taken up) on each face", "note": "The bare film that its change counts from is only metastable, 0.30 J/m² over one that has left the phase, in r²SCAN+rVV10.", "r²SCAN+rVV10": 5.6, "one-shot HSE06": 6.31}, {"member": "3 × (H2O taken up) on each face", "note": "A film that we count as having left this phase is 0.05 J/m² lower in r²SCAN+rVV10. The bare film that its change counts from is only metastable, 0.30 J/m² over one that has left the phase, in r²SCAN+rVV10. Some of its molecules are on no cation, and its levels depend on how those are turned, so they aren't compared."}, {"member": "4 × (H2O taken up) on each face", "note": "A film that we count as having left this phase is 0.04 J/m² lower in r²SCAN+rVV10. The bare film that its change counts from is only metastable, 0.30 J/m² over one that has left the phase, in r²SCAN+rVV10. Some of its molecules are on no cation, and its levels depend on how those are turned, so they aren't compared."}, {"member": "5 × (H2O taken up) on each face", "note": "A film that we count as having left this phase is 0.02 J/m² lower in r²SCAN+rVV10. The bare film that its change counts from is only metastable, 0.30 J/m² over one that has left the phase, in r²SCAN+rVV10. Some of its molecules are on no cation, and its levels depend on how those are turned, so they aren't compared."}, {"member": "1 × (HF taken up) on each face", "note": "A film that we count as having left this phase is 0.01 J/m² lower in r²SCAN+rVV10. The bare film that its change counts from is only metastable, 0.30 J/m² over one that has left the phase, in r²SCAN+rVV10.", "r²SCAN+rVV10": 7.64, "one-shot HSE06": 8.34, "HSE06": 8.35}, {"member": "3 × (HF taken up) on each face", "note": "A film that we count as having left this phase is 0.11 J/m² lower in r²SCAN+rVV10. Any faces with which it leaves its phase are passed over, so its faces needn't be those that it has at other thicknesses. It was cut through a plane of cations, which left at least one face grooved or stepped, with its outer plane only partly filled. Its layers here are equal groups of cations in order of their heights as cut, and one may span two planes. It lies on another cut of the crystal than the one that breaks the fewest bonds, on which it ended higher or left its phase. Like films may lie on either cut, and a difference between them can be mainly due to that. The bare film that its change counts from lies on another cut of the crystal, so that change includes rearranging the film from one cut to the other. The bare film that its change counts from is only metastable, 0.30 J/m² over one that has left the phase, in r²SCAN+rVV10.", "r²SCAN+rVV10": 7.73, "one-shot HSE06": 8.43}, {"member": "1 × (HCl taken up) on each face", "note": "The bare film that its change counts from is only metastable, 0.30 J/m² over one that has left the phase, in r²SCAN+rVV10.", "r²SCAN+rVV10": 8.16, "one-shot HSE06": 8.86}, {"member": "3 × (HCl taken up) on each face", "note": "The bare film that its change counts from is only metastable, 0.30 J/m² over one that has left the phase, in r²SCAN+rVV10. Some of its molecules are on no cation, and its levels depend on how those are turned, so they aren't compared."}, {"member": "1 × (NH3 taken up) on each face", "note": "A film that we count as having left this phase is 0.09 J/m² lower in r²SCAN+rVV10. The bare film that its change counts from is only metastable, 0.30 J/m² over one that has left the phase, in r²SCAN+rVV10.", "r²SCAN+rVV10": 6.34, "one-shot HSE06": 7.04}, {"member": "3 × (NH3 taken up) on each face", "note": "The bare film that its change counts from is only metastable, 0.30 J/m² over one that has left the phase, in r²SCAN+rVV10. Some of its molecules are on no cation, and its levels depend on how those are turned, so they aren't compared."}, {"member": "1 × (O replaced by 2 F) on each face", "note": "A film that we count as having left this phase is 0.05 J/m² lower in r²SCAN+rVV10. The bare film that its change counts from is only metastable, 0.30 J/m² over one that has left the phase, in r²SCAN+rVV10.", "r²SCAN+rVV10": 8.37, "one-shot HSE06": 9.08, "HSE06": 9.12}, {"member": "2 × (O replaced by 2 F) on each face", "note": "A film that we count as having left this phase is 0.15 J/m² lower in r²SCAN+rVV10. Any faces with which it leaves its phase are passed over, so its faces needn't be those that it has at other thicknesses. The bare film that its change counts from is only metastable, 0.30 J/m² over one that has left the phase, in r²SCAN+rVV10.", "r²SCAN+rVV10": 9.91, "one-shot HSE06": 10.61}, {"member": "3 × (O replaced by 2 F) on each face", "note": "It was cut through a plane of cations, which left at least one face grooved or stepped, with its outer plane only partly filled. Its layers here are equal groups of cations in order of their heights as cut, and one may span two planes. It lies on another cut of the crystal than the one that breaks the fewest bonds, on which it ended higher or left its phase. Like films may lie on either cut, and a difference between them can be mainly due to that. The bare film that its change counts from lies on another cut of the crystal, so that change includes rearranging the film from one cut to the other. The bare film that its change counts from is only metastable, 0.30 J/m² over one that has left the phase, in r²SCAN+rVV10.", "r²SCAN+rVV10": 9.58, "one-shot HSE06": 10.28}, {"member": "1 × (O replaced by 2 Cl) on each face", "note": "The bare film that its change counts from is only metastable, 0.30 J/m² over one that has left the phase, in r²SCAN+rVV10.", "r²SCAN+rVV10": 9.0, "one-shot HSE06": 9.71}, {"member": "1 × (O replaced by NH) on each face", "note": "A film that we count as having left this phase is 0.11 J/m² lower in r²SCAN+rVV10. Any faces with which it leaves its phase are passed over, so its faces needn't be those that it has at other thicknesses. The bare film that its change counts from is only metastable, 0.30 J/m² over one that has left the phase, in r²SCAN+rVV10.", "r²SCAN+rVV10": 6.52, "one-shot HSE06": 7.22, "HSE06": 7.13}, {"member": "3 × (O replaced by NH) on each face", "note": "A film that we count as having left this phase is 0.11 J/m² lower in r²SCAN+rVV10. Any faces with which it leaves its phase are passed over, so its faces needn't be those that it has at other thicknesses. The bare film that its change counts from is only metastable, 0.30 J/m² over one that has left the phase, in r²SCAN+rVV10.", "r²SCAN+rVV10": 5.49, "one-shot HSE06": 6.19, "HSE06": 6.07}, {"member": "1 × (3 O replaced by 2 N) on each face", "note": "A film that we count as having left this phase is 0.16 J/m² lower in r²SCAN+rVV10. Any faces with which it leaves its phase are passed over, so its faces needn't be those that it has at other thicknesses. The bare film that its change counts from is only metastable, 0.30 J/m² over one that has left the phase, in r²SCAN+rVV10.", "r²SCAN+rVV10": 6.24, "one-shot HSE06": 6.94, "HSE06": 6.83}, {"member": "1 × (O added as a peroxide) on each face", "note": "A film that we count as having left this phase is 0.25 J/m² lower in r²SCAN+rVV10. Any faces with which it leaves its phase are passed over, so its faces needn't be those that it has at other thicknesses. The bare film that its change counts from is only metastable, 0.30 J/m² over one that has left the phase, in r²SCAN+rVV10.", "r²SCAN+rVV10": 7.0, "one-shot HSE06": 7.7, "HSE06": 7.68}, {"member": "3 × (O added as a peroxide) on each face", "note": "A film that we count as having left this phase is 0.21 J/m² lower in r²SCAN+rVV10. Any faces with which it leaves its phase are passed over, so its faces needn't be those that it has at other thicknesses. The bare film that its change counts from is only metastable, 0.30 J/m² over one that has left the phase, in r²SCAN+rVV10.", "r²SCAN+rVV10": 8.86, "one-shot HSE06": 9.57}], "agreement": {"margin": 0.05, "all methods": {"on_each_member's_sign": {"agree": 16, "disagree": 0}, "on_each_pair's_order": {"agree": 120, "disagree": 0}}, "one-shot HSE06 against r²SCAN+rVV10": {"on_each_member's_sign": {"agree": 16, "disagree": 0}, "on_each_pair's_order": {"agree": 120, "disagree": 0}, "mean_difference": 0.703, "mean_absolute_difference_as_percent_of_the_mean_size": 9.3, "mean_absolute_difference_in_changes_between_members_as_percent_of_their_mean_size": 0.2}, "HSE06 against r²SCAN+rVV10": {"on_each_member's_sign": {"agree": 7, "disagree": 0}, "on_each_pair's_order": {"agree": 21, "disagree": 0}, "mean_difference": 0.656, "mean_absolute_difference_as_percent_of_the_mean_size": 9.5, "mean_absolute_difference_in_changes_between_members_as_percent_of_their_mean_size": 6.7}}}, {"quantity": "the mean surface stress, in N/m", "methods_and_checks": [{"for": ["bare"], "about": "Single points, in VASP unless another code is named, on r²SCAN+rVV10 structures that the learned potential PET-MAD searched, at 0 K with static nuclei. One-shot HSE06 is HSE06's energy and levels on r²SCAN+rVV10's orbitals, without self-consistency. It hasn't been checked against measurements. A search with twice the effort, from another seed, found a lower form, by over 0.02 J/m², in 0 of 40 bare films that keep their phase. The largest gain was 0.00 J/m², or 0% of their mean surface energy. The records give the forms so found, but a film with no such start may have missed as much."}, {"for": ["1 × (H2O taken up) on each face", "2 × (H2O taken up) on each face", "3 × (H2O taken up) on each face", "4 × (H2O taken up) on each face", "5 × (H2O taken up) on each face", "1 × (HF taken up) on each face", "3 × (HF taken up) on each face", "1 × (HCl taken up) on each face", "3 × (HCl taken up) on each face", "1 × (NH3 taken up) on each face", "3 × (NH3 taken up) on each face", "1 × (O replaced by 2 F) on each face", "2 × (O replaced by 2 F) on each face", "3 × (O replaced by 2 F) on each face", "1 × (O replaced by 2 Cl) on each face", "1 × (O replaced by NH) on each face", "3 × (O replaced by NH) on each face", "1 × (3 O replaced by 2 N) on each face", "1 × (O added as a peroxide) on each face", "3 × (O added as a peroxide) on each face"], "about": "Single points, in VASP unless another code is named, on r²SCAN+rVV10 structures that the learned potential PET-MAD searched, at 0 K with static nuclei. One-shot HSE06 is HSE06's energy and levels on r²SCAN+rVV10's orbitals, without self-consistency. It hasn't been checked against measurements. A search with twice the effort, from another seed, found a lower form, by over 0.02 J/m², in 3 of 34 films with an ending or moved ions that keep their phase. The largest gain was 0.09 J/m², or 8% of their mean surface energy. The records give the forms so found, but a film with no such start may have missed as much."}], "members": [{"member": "bare", "note": "A film that we count as having left this phase is 0.30 J/m² lower in r²SCAN+rVV10. Any faces with which it leaves its phase are passed over, so its faces needn't be those that it has at other thicknesses.", "r²SCAN+rVV10": 5.2}, {"member": "1 × (H2O taken up) on each face", "note": "A film that we count as having left this phase is 0.05 J/m² lower in r²SCAN+rVV10. The bare film that its change counts from is only metastable, 0.30 J/m² over one that has left the phase, in r²SCAN+rVV10.", "r²SCAN+rVV10": 0.15}, {"member": "2 × (H2O taken up) on each face", "note": "The bare film that its change counts from is only metastable, 0.30 J/m² over one that has left the phase, in r²SCAN+rVV10.", "r²SCAN+rVV10": 0.64}, {"member": "3 × (H2O taken up) on each face", "note": "A film that we count as having left this phase is 0.05 J/m² lower in r²SCAN+rVV10. The bare film that its change counts from is only metastable, 0.30 J/m² over one that has left the phase, in r²SCAN+rVV10. Some of its molecules are on no cation, and its levels depend on how those are turned, so they aren't compared.", "r²SCAN+rVV10": 0.82}, {"member": "4 × (H2O taken up) on each face", "note": "A film that we count as having left this phase is 0.04 J/m² lower in r²SCAN+rVV10. The bare film that its change counts from is only metastable, 0.30 J/m² over one that has left the phase, in r²SCAN+rVV10. Some of its molecules are on no cation, and its levels depend on how those are turned, so they aren't compared.", "r²SCAN+rVV10": 0.93}, {"member": "5 × (H2O taken up) on each face", "note": "A film that we count as having left this phase is 0.02 J/m² lower in r²SCAN+rVV10. The bare film that its change counts from is only metastable, 0.30 J/m² over one that has left the phase, in r²SCAN+rVV10. Some of its molecules are on no cation, and its levels depend on how those are turned, so they aren't compared.", "r²SCAN+rVV10": -1.58}, {"member": "1 × (HF taken up) on each face", "note": "A film that we count as having left this phase is 0.01 J/m² lower in r²SCAN+rVV10. The bare film that its change counts from is only metastable, 0.30 J/m² over one that has left the phase, in r²SCAN+rVV10.", "r²SCAN+rVV10": 0.52}, {"member": "3 × (HF taken up) on each face", "note": "A film that we count as having left this phase is 0.11 J/m² lower in r²SCAN+rVV10. Any faces with which it leaves its phase are passed over, so its faces needn't be those that it has at other thicknesses. It was cut through a plane of cations, which left at least one face grooved or stepped, with its outer plane only partly filled. Its layers here are equal groups of cations in order of their heights as cut, and one may span two planes. It lies on another cut of the crystal than the one that breaks the fewest bonds, on which it ended higher or left its phase. Like films may lie on either cut, and a difference between them can be mainly due to that. The bare film that its change counts from lies on another cut of the crystal, so that change includes rearranging the film from one cut to the other. The bare film that its change counts from is only metastable, 0.30 J/m² over one that has left the phase, in r²SCAN+rVV10.", "r²SCAN+rVV10": 0.33}, {"member": "1 × (HCl taken up) on each face", "note": "The bare film that its change counts from is only metastable, 0.30 J/m² over one that has left the phase, in r²SCAN+rVV10.", "r²SCAN+rVV10": 0.31}, {"member": "3 × (HCl taken up) on each face", "note": "The bare film that its change counts from is only metastable, 0.30 J/m² over one that has left the phase, in r²SCAN+rVV10. Some of its molecules are on no cation, and its levels depend on how those are turned, so they aren't compared.", "r²SCAN+rVV10": -0.5}, {"member": "1 × (NH3 taken up) on each face", "note": "A film that we count as having left this phase is 0.09 J/m² lower in r²SCAN+rVV10. The bare film that its change counts from is only metastable, 0.30 J/m² over one that has left the phase, in r²SCAN+rVV10.", "r²SCAN+rVV10": -0.07}, {"member": "3 × (NH3 taken up) on each face", "note": "The bare film that its change counts from is only metastable, 0.30 J/m² over one that has left the phase, in r²SCAN+rVV10. Some of its molecules are on no cation, and its levels depend on how those are turned, so they aren't compared.", "r²SCAN+rVV10": 1.7}, {"member": "1 × (O replaced by 2 F) on each face", "note": "A film that we count as having left this phase is 0.05 J/m² lower in r²SCAN+rVV10. The bare film that its change counts from is only metastable, 0.30 J/m² over one that has left the phase, in r²SCAN+rVV10.", "r²SCAN+rVV10": 0.62}, {"member": "2 × (O replaced by 2 F) on each face", "note": "A film that we count as having left this phase is 0.15 J/m² lower in r²SCAN+rVV10. Any faces with which it leaves its phase are passed over, so its faces needn't be those that it has at other thicknesses. The bare film that its change counts from is only metastable, 0.30 J/m² over one that has left the phase, in r²SCAN+rVV10.", "r²SCAN+rVV10": 0.0}, {"member": "3 × (O replaced by 2 F) on each face", "note": "It was cut through a plane of cations, which left at least one face grooved or stepped, with its outer plane only partly filled. Its layers here are equal groups of cations in order of their heights as cut, and one may span two planes. It lies on another cut of the crystal than the one that breaks the fewest bonds, on which it ended higher or left its phase. Like films may lie on either cut, and a difference between them can be mainly due to that. The bare film that its change counts from lies on another cut of the crystal, so that change includes rearranging the film from one cut to the other. The bare film that its change counts from is only metastable, 0.30 J/m² over one that has left the phase, in r²SCAN+rVV10.", "r²SCAN+rVV10": 0.06}, {"member": "1 × (O replaced by 2 Cl) on each face", "note": "The bare film that its change counts from is only metastable, 0.30 J/m² over one that has left the phase, in r²SCAN+rVV10.", "r²SCAN+rVV10": 0.33}, {"member": "1 × (O replaced by NH) on each face", "note": "A film that we count as having left this phase is 0.11 J/m² lower in r²SCAN+rVV10. Any faces with which it leaves its phase are passed over, so its faces needn't be those that it has at other thicknesses. The bare film that its change counts from is only metastable, 0.30 J/m² over one that has left the phase, in r²SCAN+rVV10.", "r²SCAN+rVV10": 4.83}, {"member": "3 × (O replaced by NH) on each face", "note": "A film that we count as having left this phase is 0.11 J/m² lower in r²SCAN+rVV10. Any faces with which it leaves its phase are passed over, so its faces needn't be those that it has at other thicknesses. The bare film that its change counts from is only metastable, 0.30 J/m² over one that has left the phase, in r²SCAN+rVV10.", "r²SCAN+rVV10": 3.56}, {"member": "1 × (3 O replaced by 2 N) on each face", "note": "A film that we count as having left this phase is 0.16 J/m² lower in r²SCAN+rVV10. Any faces with which it leaves its phase are passed over, so its faces needn't be those that it has at other thicknesses. The bare film that its change counts from is only metastable, 0.30 J/m² over one that has left the phase, in r²SCAN+rVV10.", "r²SCAN+rVV10": 1.53}, {"member": "1 × (O added as a peroxide) on each face", "note": "A film that we count as having left this phase is 0.25 J/m² lower in r²SCAN+rVV10. Any faces with which it leaves its phase are passed over, so its faces needn't be those that it has at other thicknesses. The bare film that its change counts from is only metastable, 0.30 J/m² over one that has left the phase, in r²SCAN+rVV10.", "r²SCAN+rVV10": 2.43}, {"member": "3 × (O added as a peroxide) on each face", "note": "A film that we count as having left this phase is 0.21 J/m² lower in r²SCAN+rVV10. Any faces with which it leaves its phase are passed over, so its faces needn't be those that it has at other thicknesses. The bare film that its change counts from is only metastable, 0.30 J/m² over one that has left the phase, in r²SCAN+rVV10.", "r²SCAN+rVV10": 0.92}]}, {"quantity": "the mean surface energy of its two faces, against free H2O at 0 K, in J/m²", "methods_and_checks": ["Single points, in VASP unless another code is named, on r²SCAN+rVV10 structures that the learned potential PET-MAD searched, at 0 K with static nuclei. One-shot HSE06 is HSE06's energy and levels on r²SCAN+rVV10's orbitals, without self-consistency. r²SCAN+rVV10's adsorption energies of water, with no vibrations, against 10 heats measured on oxides' powders: 39% off on average (our mark is 25%), and 10 are too large in size; the changes between them are 59% off (mark 50%), and 26 of 33 go the right way. This missed our marks. r²SCAN+rVV10's adsorption energies of water and ammonia, with no vibrations, against 6 from thermal desorption off single faces of TiO2 and MgO: 24% off on average (our mark is 25%), and 5 are too large in size; the changes between them are 40% off (mark 50%), and 6 of 6 go the right way. This met our marks. r²SCAN+rVV10's surface energies with water, against 7 measured on powders: 62% off on average (our mark is 25%), and 0 are too large in size; the changes between them are 92% off (mark 50%), and 13 of 17 go the right way. This missed our marks. A search with twice the effort, from another seed, found a lower form, by over 0.02 J/m², in 3 of 34 films with an ending or moved ions that keep their phase. The largest gain was 0.09 J/m², or 8% of their mean surface energy. The records give the forms so found, but a film with no such start may have missed as much."], "members": [{"member": "1 × (H2O taken up) on each face", "note": "A film that we count as having left this phase is 0.05 J/m² lower in r²SCAN+rVV10. The bare film that its change counts from is only metastable, 0.30 J/m² over one that has left the phase, in r²SCAN+rVV10.", "r²SCAN+rVV10": 0.903, "r²SCAN": 0.708, "PBEsol": 0.648, "LDA": 0.72, "one-shot HSE06": 0.638}, {"member": "2 × (H2O taken up) on each face", "note": "The bare film that its change counts from is only metastable, 0.30 J/m² over one that has left the phase, in r²SCAN+rVV10.", "r²SCAN+rVV10": 0.27, "r²SCAN": 0.131, "PBEsol": 0.086, "LDA": 0.018, "one-shot HSE06": 0.13}, {"member": "3 × (H2O taken up) on each face", "note": "A film that we count as having left this phase is 0.05 J/m² lower in r²SCAN+rVV10. The bare film that its change counts from is only metastable, 0.30 J/m² over one that has left the phase, in r²SCAN+rVV10. Some of its molecules are on no cation, and its levels depend on how those are turned, so they aren't compared.", "r²SCAN+rVV10": -0.162, "r²SCAN": -0.243, "PBEsol": -0.304, "LDA": -0.516, "one-shot HSE06": -0.182}, {"member": "4 × (H2O taken up) on each face", "note": "A film that we count as having left this phase is 0.04 J/m² lower in r²SCAN+rVV10. The bare film that its change counts from is only metastable, 0.30 J/m² over one that has left the phase, in r²SCAN+rVV10. Some of its molecules are on no cation, and its levels depend on how those are turned, so they aren't compared.", "r²SCAN+rVV10": -0.506, "r²SCAN": -0.524, "PBEsol": -0.579, "LDA": -0.934, "one-shot HSE06": -0.384}, {"member": "5 × (H2O taken up) on each face", "note": "A film that we count as having left this phase is 0.02 J/m² lower in r²SCAN+rVV10. The bare film that its change counts from is only metastable, 0.30 J/m² over one that has left the phase, in r²SCAN+rVV10. Some of its molecules are on no cation, and its levels depend on how those are turned, so they aren't compared.", "r²SCAN+rVV10": -0.822, "r²SCAN": -0.782, "PBEsol": -0.914, "LDA": -1.493, "one-shot HSE06": -0.584}], "agreement": {"margin": 0.02, "all methods": {"on_each_member's_sign": {"agree": 4, "disagree": 0, "too_close_to_tell": 1}, "on_each_pair's_order": {"agree": 10, "disagree": 0}}, "r²SCAN against r²SCAN+rVV10": {"on_each_member's_sign": {"agree": 5, "disagree": 0}, "on_each_pair's_order": {"agree": 10, "disagree": 0}, "mean_difference": -0.0786, "mean_absolute_difference_as_percent_of_the_mean_size": 17.8, "mean_absolute_difference_in_changes_between_members_as_percent_of_their_mean_size": 14.0}, "PBEsol against r²SCAN+rVV10": {"on_each_member's_sign": {"agree": 5, "disagree": 0}, "on_each_pair's_order": {"agree": 10, "disagree": 0}, "mean_difference": -0.149, "mean_absolute_difference_as_percent_of_the_mean_size": 28.0, "mean_absolute_difference_in_changes_between_members_as_percent_of_their_mean_size": 10.8}, "LDA against r²SCAN+rVV10": {"on_each_member's_sign": {"agree": 4, "disagree": 0, "too_close_to_tell": 1}, "on_each_pair's_order": {"agree": 10, "disagree": 0}, "mean_difference": -0.378, "mean_absolute_difference_as_percent_of_the_mean_size": 70.9, "mean_absolute_difference_in_changes_between_members_as_percent_of_their_mean_size": 27.3}, "one-shot HSE06 against r²SCAN+rVV10": {"on_each_member's_sign": {"agree": 5, "disagree": 0}, "on_each_pair's_order": {"agree": 10, "disagree": 0}, "mean_difference": -0.013, "mean_absolute_difference_as_percent_of_the_mean_size": 29.5, "mean_absolute_difference_in_changes_between_members_as_percent_of_their_mean_size": 30.0}}}, {"quantity": "the film's energy over the compound's usual crystal, against free H2O at 0 K, in meV per cation", "methods_and_checks": ["Single points, in VASP unless another code is named, on r²SCAN+rVV10 structures that the learned potential PET-MAD searched, at 0 K with static nuclei. One-shot HSE06 is HSE06's energy and levels on r²SCAN+rVV10's orbitals, without self-consistency. r²SCAN+rVV10's adsorption energies of water, with no vibrations, against 10 heats measured on oxides' powders: 39% off on average (our mark is 25%), and 10 are too large in size; the changes between them are 59% off (mark 50%), and 26 of 33 go the right way. This missed our marks. r²SCAN+rVV10's adsorption energies of water and ammonia, with no vibrations, against 6 from thermal desorption off single faces of TiO2 and MgO: 24% off on average (our mark is 25%), and 5 are too large in size; the changes between them are 40% off (mark 50%), and 6 of 6 go the right way. This met our marks. r²SCAN+rVV10's surface energies with water, against 7 measured on powders: 62% off on average (our mark is 25%), and 0 are too large in size; the changes between them are 92% off (mark 50%), and 13 of 17 go the right way. This missed our marks. A search with twice the effort, from another seed, found a lower form, by over 0.02 J/m², in 3 of 34 films with an ending or moved ions that keep their phase. The largest gain was 0.09 J/m², or 8% of their mean surface energy. The records give the forms so found, but a film with no such start may have missed as much."], "members": [{"member": "1 × (H2O taken up) on each face", "note": "A film that we count as having left this phase is 0.05 J/m² lower in r²SCAN+rVV10. The bare film that its change counts from is only metastable, 0.30 J/m² over one that has left the phase, in r²SCAN+rVV10.", "r²SCAN+rVV10": 355.8, "r²SCAN": 318.6, "PBEsol": 294.2, "LDA": 292.8, "one-shot HSE06": 310.0}, {"member": "2 × (H2O taken up) on each face", "note": "The bare film that its change counts from is only metastable, 0.30 J/m² over one that has left the phase, in r²SCAN+rVV10.", "r²SCAN+rVV10": 172.6, "r²SCAN": 151.7, "PBEsol": 131.4, "LDA": 89.7, "one-shot HSE06": 163.1}, {"member": "3 × (H2O taken up) on each face", "note": "A film that we count as having left this phase is 0.05 J/m² lower in r²SCAN+rVV10. The bare film that its change counts from is only metastable, 0.30 J/m² over one that has left the phase, in r²SCAN+rVV10. Some of its molecules are on no cation, and its levels depend on how those are turned, so they aren't compared.", "r²SCAN+rVV10": 47.8, "r²SCAN": 43.3, "PBEsol": 18.7, "LDA": -64.7, "one-shot HSE06": 72.8}, {"member": "4 × (H2O taken up) on each face", "note": "A film that we count as having left this phase is 0.04 J/m² lower in r²SCAN+rVV10. The bare film that its change counts from is only metastable, 0.30 J/m² over one that has left the phase, in r²SCAN+rVV10. Some of its molecules are on no cation, and its levels depend on how those are turned, so they aren't compared.", "r²SCAN+rVV10": -51.9, "r²SCAN": -37.8, "PBEsol": -61.0, "LDA": -185.9, "one-shot HSE06": 14.4}, {"member": "5 × (H2O taken up) on each face", "note": "A film that we count as having left this phase is 0.02 J/m² lower in r²SCAN+rVV10. The bare film that its change counts from is only metastable, 0.30 J/m² over one that has left the phase, in r²SCAN+rVV10. Some of its molecules are on no cation, and its levels depend on how those are turned, so they aren't compared.", "r²SCAN+rVV10": -143.4, "r²SCAN": -112.6, "PBEsol": -157.7, "LDA": -347.4, "one-shot HSE06": -43.6}], "agreement": {"margin": 3.0, "all methods": {"on_each_member's_sign": {"agree": 3, "disagree": 2}, "on_each_pair's_order": {"agree": 10, "disagree": 0}}, "r²SCAN against r²SCAN+rVV10": {"on_each_member's_sign": {"agree": 5, "disagree": 0}, "on_each_pair's_order": {"agree": 10, "disagree": 0}, "mean_difference": -3.54, "mean_absolute_difference_as_percent_of_the_mean_size": 13.9, "mean_absolute_difference_in_changes_between_members_as_percent_of_their_mean_size": 14.0}, "PBEsol against r²SCAN+rVV10": {"on_each_member's_sign": {"agree": 5, "disagree": 0}, "on_each_pair's_order": {"agree": 10, "disagree": 0}, "mean_difference": -31.1, "mean_absolute_difference_as_percent_of_the_mean_size": 20.1, "mean_absolute_difference_in_changes_between_members_as_percent_of_their_mean_size": 10.8}, "LDA against r²SCAN+rVV10": {"on_each_member's_sign": {"agree": 4, "disagree": 1}, "on_each_pair's_order": {"agree": 10, "disagree": 0}, "mean_difference": -119.0, "mean_absolute_difference_as_percent_of_the_mean_size": 77.3, "mean_absolute_difference_in_changes_between_members_as_percent_of_their_mean_size": 27.2}, "one-shot HSE06 against r²SCAN+rVV10": {"on_each_member's_sign": {"agree": 4, "disagree": 1}, "on_each_pair's_order": {"agree": 10, "disagree": 0}, "mean_difference": 27.2, "mean_absolute_difference_as_percent_of_the_mean_size": 31.9, "mean_absolute_difference_in_changes_between_members_as_percent_of_their_mean_size": 30.0}}}, {"quantity": "the energy of the change from the bare film, against free H2O at 0 K, in eV for each (H2O taken up)", "methods_and_checks": ["Single points, in VASP unless another code is named, on r²SCAN+rVV10 structures that the learned potential PET-MAD searched, at 0 K with static nuclei. One-shot HSE06 is HSE06's energy and levels on r²SCAN+rVV10's orbitals, without self-consistency. r²SCAN+rVV10's adsorption energies of water, with no vibrations, against 10 heats measured on oxides' powders: 39% off on average (our mark is 25%), and 10 are too large in size; the changes between them are 59% off (mark 50%), and 26 of 33 go the right way. This missed our marks. r²SCAN+rVV10's adsorption energies of water and ammonia, with no vibrations, against 6 from thermal desorption off single faces of TiO2 and MgO: 24% off on average (our mark is 25%), and 5 are too large in size; the changes between them are 40% off (mark 50%), and 6 of 6 go the right way. This met our marks. r²SCAN+rVV10's surface energies with water, against 7 measured on powders: 62% off on average (our mark is 25%), and 0 are too large in size; the changes between them are 92% off (mark 50%), and 13 of 17 go the right way. This missed our marks. A search with twice the effort, from another seed, found a lower form, by over 0.02 J/m², in 3 of 34 films with an ending or moved ions that keep their phase. The largest gain was 0.09 J/m², or 8% of their mean surface energy. The records give the forms so found, but a film with no such start may have missed as much."], "members": [{"member": "1 × (H2O taken up) on each face", "note": "A film that we count as having left this phase is 0.05 J/m² lower in r²SCAN+rVV10. The bare film that its change counts from is only metastable, 0.30 J/m² over one that has left the phase, in r²SCAN+rVV10.", "r²SCAN+rVV10": -2.311, "r²SCAN": -2.171, "PBEsol": -2.087, "LDA": -2.574, "one-shot HSE06": -2.098}, {"member": "2 × (H2O taken up) on each face", "note": "The bare film that its change counts from is only metastable, 0.30 J/m² over one that has left the phase, in r²SCAN+rVV10.", "r²SCAN+rVV10": -1.889, "r²SCAN": -1.753, "PBEsol": -1.695, "LDA": -2.1, "one-shot HSE06": -1.636}, {"member": "3 × (H2O taken up) on each face", "note": "A film that we count as having left this phase is 0.05 J/m² lower in r²SCAN+rVV10. The bare film that its change counts from is only metastable, 0.30 J/m² over one that has left the phase, in r²SCAN+rVV10. Some of its molecules are on no cation, and its levels depend on how those are turned, so they aren't compared.", "r²SCAN+rVV10": -1.592, "r²SCAN": -1.458, "PBEsol": -1.431, "LDA": -1.812, "one-shot HSE06": -1.332}, {"member": "4 × (H2O taken up) on each face", "note": "A film that we count as having left this phase is 0.04 J/m² lower in r²SCAN+rVV10. The bare film that its change counts from is only metastable, 0.30 J/m² over one that has left the phase, in r²SCAN+rVV10. Some of its molecules are on no cation, and its levels depend on how those are turned, so they aren't compared.", "r²SCAN+rVV10": -1.393, "r²SCAN": -1.256, "PBEsol": -1.232, "LDA": -1.601, "one-shot HSE06": -1.116}, {"member": "5 × (H2O taken up) on each face", "note": "A film that we count as having left this phase is 0.02 J/m² lower in r²SCAN+rVV10. The bare film that its change counts from is only metastable, 0.30 J/m² over one that has left the phase, in r²SCAN+rVV10. Some of its molecules are on no cation, and its levels depend on how those are turned, so they aren't compared.", "r²SCAN+rVV10": -1.261, "r²SCAN": -1.124, "PBEsol": -1.141, "LDA": -1.539, "one-shot HSE06": -0.985}], "agreement": {"margin": 0.03, "all methods": {"on_each_member's_sign": {"agree": 5, "disagree": 0}, "on_each_pair's_order": {"agree": 10, "disagree": 0}}, "r²SCAN against r²SCAN+rVV10": {"on_each_member's_sign": {"agree": 5, "disagree": 0}, "on_each_pair's_order": {"agree": 10, "disagree": 0}, "mean_difference": 0.137, "mean_absolute_difference_as_percent_of_the_mean_size": 8.1, "mean_absolute_difference_in_changes_between_members_as_percent_of_their_mean_size": 0.5}, "PBEsol against r²SCAN+rVV10": {"on_each_member's_sign": {"agree": 5, "disagree": 0}, "on_each_pair's_order": {"agree": 10, "disagree": 0}, "mean_difference": 0.172, "mean_absolute_difference_as_percent_of_the_mean_size": 10.2, "mean_absolute_difference_in_changes_between_members_as_percent_of_their_mean_size": 9.3}, "LDA against r²SCAN+rVV10": {"on_each_member's_sign": {"agree": 5, "disagree": 0}, "on_each_pair's_order": {"agree": 10, "disagree": 0}, "mean_difference": -0.236, "mean_absolute_difference_as_percent_of_the_mean_size": 14.0, "mean_absolute_difference_in_changes_between_members_as_percent_of_their_mean_size": 7.4}, "one-shot HSE06 against r²SCAN+rVV10": {"on_each_member's_sign": {"agree": 5, "disagree": 0}, "on_each_pair's_order": {"agree": 10, "disagree": 0}, "mean_difference": 0.256, "mean_absolute_difference_as_percent_of_the_mean_size": 15.1, "mean_absolute_difference_in_changes_between_members_as_percent_of_their_mean_size": 5.8}}}, {"quantity": "the mean surface energy of its two faces, against free HF at 0 K, in J/m²", "methods_and_checks": ["Single points, in VASP unless another code is named, on r²SCAN+rVV10 structures that the learned potential PET-MAD searched, at 0 K with static nuclei. One-shot HSE06 is HSE06's energy and levels on r²SCAN+rVV10's orbitals, without self-consistency. It hasn't been checked against measurements. A search with twice the effort, from another seed, found a lower form, by over 0.02 J/m², in 3 of 34 films with an ending or moved ions that keep their phase. The largest gain was 0.09 J/m², or 8% of their mean surface energy. The records give the forms so found, but a film with no such start may have missed as much."], "members": [{"member": "1 × (HF taken up) on each face", "note": "A film that we count as having left this phase is 0.01 J/m² lower in r²SCAN+rVV10. The bare film that its change counts from is only metastable, 0.30 J/m² over one that has left the phase, in r²SCAN+rVV10.", "r²SCAN+rVV10": 0.641, "r²SCAN": 0.432, "PBEsol": 0.408, "LDA": 0.509, "one-shot HSE06": 0.365, "HSE06": 0.36}, {"member": "3 × (HF taken up) on each face", "note": "A film that we count as having left this phase is 0.11 J/m² lower in r²SCAN+rVV10. Any faces with which it leaves its phase are passed over, so its faces needn't be those that it has at other thicknesses. It was cut through a plane of cations, which left at least one face grooved or stepped, with its outer plane only partly filled. Its layers here are equal groups of cations in order of their heights as cut, and one may span two planes. It lies on another cut of the crystal than the one that breaks the fewest bonds, on which it ended higher or left its phase. Like films may lie on either cut, and a difference between them can be mainly due to that. The bare film that its change counts from lies on another cut of the crystal, so that change includes rearranging the film from one cut to the other. The bare film that its change counts from is only metastable, 0.30 J/m² over one that has left the phase, in r²SCAN+rVV10.", "r²SCAN+rVV10": -0.85, "r²SCAN": -0.964, "PBEsol": -0.837, "LDA": -1.021, "one-shot HSE06": -0.855}], "agreement": {"margin": 0.02, "all methods": {"on_each_member's_sign": {"agree": 2, "disagree": 0}, "on_each_pair's_order": {"agree": 1, "disagree": 0}}, "r²SCAN against r²SCAN+rVV10": {"on_each_member's_sign": {"agree": 2, "disagree": 0}, "on_each_pair's_order": {"agree": 1, "disagree": 0}, "mean_difference": -0.162, "mean_absolute_difference_as_percent_of_the_mean_size": 21.7, "mean_absolute_difference_in_changes_between_members_as_percent_of_their_mean_size": 6.4}, "PBEsol against r²SCAN+rVV10": {"on_each_member's_sign": {"agree": 2, "disagree": 0}, "on_each_pair's_order": {"agree": 1, "disagree": 0}, "mean_difference": -0.11, "mean_absolute_difference_as_percent_of_the_mean_size": 16.5, "mean_absolute_difference_in_changes_between_members_as_percent_of_their_mean_size": 16.5}, "LDA against r²SCAN+rVV10": {"on_each_member's_sign": {"agree": 2, "disagree": 0}, "on_each_pair's_order": {"agree": 1, "disagree": 0}, "mean_difference": -0.151, "mean_absolute_difference_as_percent_of_the_mean_size": 20.3, "mean_absolute_difference_in_changes_between_members_as_percent_of_their_mean_size": 2.6}, "one-shot HSE06 against r²SCAN+rVV10": {"on_each_member's_sign": {"agree": 2, "disagree": 0}, "on_each_pair's_order": {"agree": 1, "disagree": 0}, "mean_difference": -0.141, "mean_absolute_difference_as_percent_of_the_mean_size": 18.8, "mean_absolute_difference_in_changes_between_members_as_percent_of_their_mean_size": 18.2}}}, {"quantity": "the film's energy over the compound's usual crystal, against free HF at 0 K, in meV per cation", "methods_and_checks": ["Single points, in VASP unless another code is named, on r²SCAN+rVV10 structures that the learned potential PET-MAD searched, at 0 K with static nuclei. One-shot HSE06 is HSE06's energy and levels on r²SCAN+rVV10's orbitals, without self-consistency. It hasn't been checked against measurements. A search with twice the effort, from another seed, found a lower form, by over 0.02 J/m², in 3 of 34 films with an ending or moved ions that keep their phase. The largest gain was 0.09 J/m², or 8% of their mean surface energy. The records give the forms so found, but a film with no such start may have missed as much."], "members": [{"member": "1 × (HF taken up) on each face", "note": "A film that we count as having left this phase is 0.01 J/m² lower in r²SCAN+rVV10. The bare film that its change counts from is only metastable, 0.30 J/m² over one that has left the phase, in r²SCAN+rVV10.", "r²SCAN+rVV10": 280.1, "r²SCAN": 238.6, "PBEsol": 224.7, "LDA": 231.8, "one-shot HSE06": 231.1, "HSE06": 228.5}, {"member": "3 × (HF taken up) on each face", "note": "A film that we count as having left this phase is 0.11 J/m² lower in r²SCAN+rVV10. Any faces with which it leaves its phase are passed over, so its faces needn't be those that it has at other thicknesses. It was cut through a plane of cations, which left at least one face grooved or stepped, with its outer plane only partly filled. Its layers here are equal groups of cations in order of their heights as cut, and one may span two planes. It lies on another cut of the crystal than the one that breaks the fewest bonds, on which it ended higher or left its phase. Like films may lie on either cut, and a difference between them can be mainly due to that. The bare film that its change counts from lies on another cut of the crystal, so that change includes rearranging the film from one cut to the other. The bare film that its change counts from is only metastable, 0.30 J/m² over one that has left the phase, in r²SCAN+rVV10.", "r²SCAN+rVV10": -151.3, "r²SCAN": -165.3, "PBEsol": -135.4, "LDA": -211.1, "one-shot HSE06": -121.8}], "agreement": {"margin": 3.0, "all methods": {"on_each_member's_sign": {"agree": 2, "disagree": 0}, "on_each_pair's_order": {"agree": 1, "disagree": 0}}, "r²SCAN against r²SCAN+rVV10": {"on_each_member's_sign": {"agree": 2, "disagree": 0}, "on_each_pair's_order": {"agree": 1, "disagree": 0}, "mean_difference": -27.8, "mean_absolute_difference_as_percent_of_the_mean_size": 12.9, "mean_absolute_difference_in_changes_between_members_as_percent_of_their_mean_size": 6.4}, "PBEsol against r²SCAN+rVV10": {"on_each_member's_sign": {"agree": 2, "disagree": 0}, "on_each_pair's_order": {"agree": 1, "disagree": 0}, "mean_difference": -19.8, "mean_absolute_difference_as_percent_of_the_mean_size": 16.5, "mean_absolute_difference_in_changes_between_members_as_percent_of_their_mean_size": 16.5}, "LDA against r²SCAN+rVV10": {"on_each_member's_sign": {"agree": 2, "disagree": 0}, "on_each_pair's_order": {"agree": 1, "disagree": 0}, "mean_difference": -54.0, "mean_absolute_difference_as_percent_of_the_mean_size": 25.1, "mean_absolute_difference_in_changes_between_members_as_percent_of_their_mean_size": 2.7}, "one-shot HSE06 against r²SCAN+rVV10": {"on_each_member's_sign": {"agree": 2, "disagree": 0}, "on_each_pair's_order": {"agree": 1, "disagree": 0}, "mean_difference": -9.75, "mean_absolute_difference_as_percent_of_the_mean_size": 18.2, "mean_absolute_difference_in_changes_between_members_as_percent_of_their_mean_size": 18.2}}}, {"quantity": "the energy of the change from the bare film, against free HF at 0 K, in eV for each (HF taken up)", "methods_and_checks": ["Single points, in VASP unless another code is named, on r²SCAN+rVV10 structures that the learned potential PET-MAD searched, at 0 K with static nuclei. One-shot HSE06 is HSE06's energy and levels on r²SCAN+rVV10's orbitals, without self-consistency. It hasn't been checked against measurements. A search with twice the effort, from another seed, found a lower form, by over 0.02 J/m², in 3 of 34 films with an ending or moved ions that keep their phase. The largest gain was 0.09 J/m², or 8% of their mean surface energy. The records give the forms so found, but a film with no such start may have missed as much."], "members": [{"member": "1 × (HF taken up) on each face", "note": "A film that we count as having left this phase is 0.01 J/m² lower in r²SCAN+rVV10. The bare film that its change counts from is only metastable, 0.30 J/m² over one that has left the phase, in r²SCAN+rVV10.", "r²SCAN+rVV10": -2.917, "r²SCAN": -2.811, "PBEsol": -2.643, "LDA": -3.062, "one-shot HSE06": -2.729, "HSE06": -2.739}, {"member": "3 × (HF taken up) on each face", "note": "A film that we count as having left this phase is 0.11 J/m² lower in r²SCAN+rVV10. Any faces with which it leaves its phase are passed over, so its faces needn't be those that it has at other thicknesses. It was cut through a plane of cations, which left at least one face grooved or stepped, with its outer plane only partly filled. Its layers here are equal groups of cations in order of their heights as cut, and one may span two planes. It lies on another cut of the crystal than the one that breaks the fewest bonds, on which it ended higher or left its phase. Like films may lie on either cut, and a difference between them can be mainly due to that. The bare film that its change counts from lies on another cut of the crystal, so that change includes rearranging the film from one cut to the other. The bare film that its change counts from is only metastable, 0.30 J/m² over one that has left the phase, in r²SCAN+rVV10.", "r²SCAN+rVV10": -2.123, "r²SCAN": -2.014, "PBEsol": -1.841, "LDA": -2.202, "one-shot HSE06": -1.851}], "agreement": {"margin": 0.03, "all methods": {"on_each_member's_sign": {"agree": 2, "disagree": 0}, "on_each_pair's_order": {"agree": 1, "disagree": 0}}, "r²SCAN against r²SCAN+rVV10": {"on_each_member's_sign": {"agree": 2, "disagree": 0}, "on_each_pair's_order": {"agree": 1, "disagree": 0}, "mean_difference": 0.108, "mean_absolute_difference_as_percent_of_the_mean_size": 4.3, "mean_absolute_difference_in_changes_between_members_as_percent_of_their_mean_size": 0.4}, "PBEsol against r²SCAN+rVV10": {"on_each_member's_sign": {"agree": 2, "disagree": 0}, "on_each_pair's_order": {"agree": 1, "disagree": 0}, "mean_difference": 0.278, "mean_absolute_difference_as_percent_of_the_mean_size": 11.0, "mean_absolute_difference_in_changes_between_members_as_percent_of_their_mean_size": 1.0}, "LDA against r²SCAN+rVV10": {"on_each_member's_sign": {"agree": 2, "disagree": 0}, "on_each_pair's_order": {"agree": 1, "disagree": 0}, "mean_difference": -0.112, "mean_absolute_difference_as_percent_of_the_mean_size": 4.4, "mean_absolute_difference_in_changes_between_members_as_percent_of_their_mean_size": 8.3}, "one-shot HSE06 against r²SCAN+rVV10": {"on_each_member's_sign": {"agree": 2, "disagree": 0}, "on_each_pair's_order": {"agree": 1, "disagree": 0}, "mean_difference": 0.23, "mean_absolute_difference_as_percent_of_the_mean_size": 9.1, "mean_absolute_difference_in_changes_between_members_as_percent_of_their_mean_size": 10.6}}}, {"quantity": "the mean surface energy of its two faces, against free HCl at 0 K, in J/m²", "methods_and_checks": ["Single points, in VASP unless another code is named, on r²SCAN+rVV10 structures that the learned potential PET-MAD searched, at 0 K with static nuclei. One-shot HSE06 is HSE06's energy and levels on r²SCAN+rVV10's orbitals, without self-consistency. It hasn't been checked against measurements. A search with twice the effort, from another seed, found a lower form, by over 0.02 J/m², in 3 of 34 films with an ending or moved ions that keep their phase. The largest gain was 0.09 J/m², or 8% of their mean surface energy. The records give the forms so found, but a film with no such start may have missed as much."], "members": [{"member": "1 × (HCl taken up) on each face", "note": "The bare film that its change counts from is only metastable, 0.30 J/m² over one that has left the phase, in r²SCAN+rVV10.", "r²SCAN+rVV10": 0.695, "r²SCAN": 0.514, "PBEsol": 0.475, "LDA": 0.57, "one-shot HSE06": 0.429}, {"member": "3 × (HCl taken up) on each face", "note": "The bare film that its change counts from is only metastable, 0.30 J/m² over one that has left the phase, in r²SCAN+rVV10. Some of its molecules are on no cation, and its levels depend on how those are turned, so they aren't compared.", "r²SCAN+rVV10": -0.342, "r²SCAN": -0.338, "PBEsol": -0.453, "LDA": -0.69, "one-shot HSE06": -0.278}], "agreement": {"margin": 0.02, "all methods": {"on_each_member's_sign": {"agree": 2, "disagree": 0}, "on_each_pair's_order": {"agree": 1, "disagree": 0}}, "r²SCAN against r²SCAN+rVV10": {"on_each_member's_sign": {"agree": 2, "disagree": 0}, "on_each_pair's_order": {"agree": 1, "disagree": 0}, "mean_difference": -0.0885, "mean_absolute_difference_as_percent_of_the_mean_size": 17.8, "mean_absolute_difference_in_changes_between_members_as_percent_of_their_mean_size": 17.8}, "PBEsol against r²SCAN+rVV10": {"on_each_member's_sign": {"agree": 2, "disagree": 0}, "on_each_pair's_order": {"agree": 1, "disagree": 0}, "mean_difference": -0.165, "mean_absolute_difference_as_percent_of_the_mean_size": 31.9, "mean_absolute_difference_in_changes_between_members_as_percent_of_their_mean_size": 10.5}, "LDA against r²SCAN+rVV10": {"on_each_member's_sign": {"agree": 2, "disagree": 0}, "on_each_pair's_order": {"agree": 1, "disagree": 0}, "mean_difference": -0.236, "mean_absolute_difference_as_percent_of_the_mean_size": 45.6, "mean_absolute_difference_in_changes_between_members_as_percent_of_their_mean_size": 21.5}, "one-shot HSE06 against r²SCAN+rVV10": {"on_each_member's_sign": {"agree": 2, "disagree": 0}, "on_each_pair's_order": {"agree": 1, "disagree": 0}, "mean_difference": -0.101, "mean_absolute_difference_as_percent_of_the_mean_size": 31.8, "mean_absolute_difference_in_changes_between_members_as_percent_of_their_mean_size": 31.8}}}, {"quantity": "the film's energy over the compound's usual crystal, against free HCl at 0 K, in meV per cation", "methods_and_checks": ["Single points, in VASP unless another code is named, on r²SCAN+rVV10 structures that the learned potential PET-MAD searched, at 0 K with static nuclei. One-shot HSE06 is HSE06's energy and levels on r²SCAN+rVV10's orbitals, without self-consistency. It hasn't been checked against measurements. A search with twice the effort, from another seed, found a lower form, by over 0.02 J/m², in 3 of 34 films with an ending or moved ions that keep their phase. The largest gain was 0.09 J/m², or 8% of their mean surface energy. The records give the forms so found, but a film with no such start may have missed as much."], "members": [{"member": "1 × (HCl taken up) on each face", "note": "The bare film that its change counts from is only metastable, 0.30 J/m² over one that has left the phase, in r²SCAN+rVV10.", "r²SCAN+rVV10": 295.7, "r²SCAN": 262.5, "PBEsol": 244.3, "LDA": 249.4, "one-shot HSE06": 249.8}, {"member": "3 × (HCl taken up) on each face", "note": "The bare film that its change counts from is only metastable, 0.30 J/m² over one that has left the phase, in r²SCAN+rVV10. Some of its molecules are on no cation, and its levels depend on how those are turned, so they aren't compared.", "r²SCAN+rVV10": -4.6, "r²SCAN": 15.9, "PBEsol": -24.4, "LDA": -115.3, "one-shot HSE06": 45.0}], "agreement": {"margin": 3.0, "all methods": {"on_each_member's_sign": {"agree": 1, "disagree": 1}, "on_each_pair's_order": {"agree": 1, "disagree": 0}}, "r²SCAN against r²SCAN+rVV10": {"on_each_member's_sign": {"agree": 1, "disagree": 1}, "on_each_pair's_order": {"agree": 1, "disagree": 0}, "mean_difference": -6.35, "mean_absolute_difference_as_percent_of_the_mean_size": 17.9, "mean_absolute_difference_in_changes_between_members_as_percent_of_their_mean_size": 17.9}, "PBEsol against r²SCAN+rVV10": {"on_each_member's_sign": {"agree": 2, "disagree": 0}, "on_each_pair's_order": {"agree": 1, "disagree": 0}, "mean_difference": -35.6, "mean_absolute_difference_as_percent_of_the_mean_size": 23.7, "mean_absolute_difference_in_changes_between_members_as_percent_of_their_mean_size": 10.5}, "LDA against r²SCAN+rVV10": {"on_each_member's_sign": {"agree": 2, "disagree": 0}, "on_each_pair's_order": {"agree": 1, "disagree": 0}, "mean_difference": -78.5, "mean_absolute_difference_as_percent_of_the_mean_size": 52.3, "mean_absolute_difference_in_changes_between_members_as_percent_of_their_mean_size": 21.4}, "one-shot HSE06 against r²SCAN+rVV10": {"on_each_member's_sign": {"agree": 1, "disagree": 1}, "on_each_pair's_order": {"agree": 1, "disagree": 0}, "mean_difference": 1.85, "mean_absolute_difference_as_percent_of_the_mean_size": 31.8, "mean_absolute_difference_in_changes_between_members_as_percent_of_their_mean_size": 31.8}}}, {"quantity": "the energy of the change from the bare film, against free HCl at 0 K, in eV for each (HCl taken up)", "methods_and_checks": ["Single points, in VASP unless another code is named, on r²SCAN+rVV10 structures that the learned potential PET-MAD searched, at 0 K with static nuclei. One-shot HSE06 is HSE06's energy and levels on r²SCAN+rVV10's orbitals, without self-consistency. It hasn't been checked against measurements. A search with twice the effort, from another seed, found a lower form, by over 0.02 J/m², in 3 of 34 films with an ending or moved ions that keep their phase. The largest gain was 0.09 J/m², or 8% of their mean surface energy. The records give the forms so found, but a film with no such start may have missed as much."], "members": [{"member": "1 × (HCl taken up) on each face", "note": "The bare film that its change counts from is only metastable, 0.30 J/m² over one that has left the phase, in r²SCAN+rVV10.", "r²SCAN+rVV10": -2.792, "r²SCAN": -2.62, "PBEsol": -2.487, "LDA": -2.922, "one-shot HSE06": -2.58}, {"member": "3 × (HCl taken up) on each face", "note": "The bare film that its change counts from is only metastable, 0.30 J/m² over one that has left the phase, in r²SCAN+rVV10. Some of its molecules are on no cation, and its levels depend on how those are turned, so they aren't compared.", "r²SCAN+rVV10": -1.732, "r²SCAN": -1.531, "PBEsol": -1.546, "LDA": -1.946, "one-shot HSE06": -1.406}], "agreement": {"margin": 0.03, "all methods": {"on_each_member's_sign": {"agree": 2, "disagree": 0}, "on_each_pair's_order": {"agree": 1, "disagree": 0}}, "r²SCAN against r²SCAN+rVV10": {"on_each_member's_sign": {"agree": 2, "disagree": 0}, "on_each_pair's_order": {"agree": 1, "disagree": 0}, "mean_difference": 0.186, "mean_absolute_difference_as_percent_of_the_mean_size": 8.2, "mean_absolute_difference_in_changes_between_members_as_percent_of_their_mean_size": 2.7}, "PBEsol against r²SCAN+rVV10": {"on_each_member's_sign": {"agree": 2, "disagree": 0}, "on_each_pair's_order": {"agree": 1, "disagree": 0}, "mean_difference": 0.245, "mean_absolute_difference_as_percent_of_the_mean_size": 10.9, "mean_absolute_difference_in_changes_between_members_as_percent_of_their_mean_size": 11.2}, "LDA against r²SCAN+rVV10": {"on_each_member's_sign": {"agree": 2, "disagree": 0}, "on_each_pair's_order": {"agree": 1, "disagree": 0}, "mean_difference": -0.172, "mean_absolute_difference_as_percent_of_the_mean_size": 7.6, "mean_absolute_difference_in_changes_between_members_as_percent_of_their_mean_size": 7.9}, "one-shot HSE06 against r²SCAN+rVV10": {"on_each_member's_sign": {"agree": 2, "disagree": 0}, "on_each_pair's_order": {"agree": 1, "disagree": 0}, "mean_difference": 0.269, "mean_absolute_difference_as_percent_of_the_mean_size": 11.9, "mean_absolute_difference_in_changes_between_members_as_percent_of_their_mean_size": 10.8}}}, {"quantity": "the mean surface energy of its two faces, against free NH3 at 0 K, in J/m²", "methods_and_checks": ["Single points, in VASP unless another code is named, on r²SCAN+rVV10 structures that the learned potential PET-MAD searched, at 0 K with static nuclei. One-shot HSE06 is HSE06's energy and levels on r²SCAN+rVV10's orbitals, without self-consistency. r²SCAN+rVV10's adsorption energies of water, with no vibrations, against 10 heats measured on oxides' powders: 39% off on average (our mark is 25%), and 10 are too large in size; the changes between them are 59% off (mark 50%), and 26 of 33 go the right way. This missed our marks. r²SCAN+rVV10's adsorption energies of water and ammonia, with no vibrations, against 6 from thermal desorption off single faces of TiO2 and MgO: 24% off on average (our mark is 25%), and 5 are too large in size; the changes between them are 40% off (mark 50%), and 6 of 6 go the right way. This met our marks. r²SCAN+rVV10's surface energies with water, against 7 measured on powders: 62% off on average (our mark is 25%), and 0 are too large in size; the changes between them are 92% off (mark 50%), and 13 of 17 go the right way. This missed our marks. A search with twice the effort, from another seed, found a lower form, by over 0.02 J/m², in 3 of 34 films with an ending or moved ions that keep their phase. The largest gain was 0.09 J/m², or 8% of their mean surface energy. The records give the forms so found, but a film with no such start may have missed as much."], "members": [{"member": "1 × (NH3 taken up) on each face", "note": "A film that we count as having left this phase is 0.09 J/m² lower in r²SCAN+rVV10. The bare film that its change counts from is only metastable, 0.30 J/m² over one that has left the phase, in r²SCAN+rVV10.", "r²SCAN+rVV10": 1.174, "r²SCAN": 0.99, "PBEsol": 0.895, "LDA": 0.964, "one-shot HSE06": 0.905}, {"member": "3 × (NH3 taken up) on each face", "note": "The bare film that its change counts from is only metastable, 0.30 J/m² over one that has left the phase, in r²SCAN+rVV10. Some of its molecules are on no cation, and its levels depend on how those are turned, so they aren't compared.", "r²SCAN+rVV10": 0.35, "r²SCAN": 0.3, "PBEsol": 0.221, "LDA": 0.028, "one-shot HSE06": 0.348}], "agreement": {"margin": 0.02, "all methods": {"on_each_member's_sign": {"agree": 2, "disagree": 0}, "on_each_pair's_order": {"agree": 1, "disagree": 0}}, "r²SCAN against r²SCAN+rVV10": {"on_each_member's_sign": {"agree": 2, "disagree": 0}, "on_each_pair's_order": {"agree": 1, "disagree": 0}, "mean_difference": -0.117, "mean_absolute_difference_as_percent_of_the_mean_size": 15.4, "mean_absolute_difference_in_changes_between_members_as_percent_of_their_mean_size": 16.3}, "PBEsol against r²SCAN+rVV10": {"on_each_member's_sign": {"agree": 2, "disagree": 0}, "on_each_pair's_order": {"agree": 1, "disagree": 0}, "mean_difference": -0.204, "mean_absolute_difference_as_percent_of_the_mean_size": 26.8, "mean_absolute_difference_in_changes_between_members_as_percent_of_their_mean_size": 18.2}, "LDA against r²SCAN+rVV10": {"on_each_member's_sign": {"agree": 2, "disagree": 0}, "on_each_pair's_order": {"agree": 1, "disagree": 0}, "mean_difference": -0.266, "mean_absolute_difference_as_percent_of_the_mean_size": 34.9, "mean_absolute_difference_in_changes_between_members_as_percent_of_their_mean_size": 13.6}, "one-shot HSE06 against r²SCAN+rVV10": {"on_each_member's_sign": {"agree": 2, "disagree": 0}, "on_each_pair's_order": {"agree": 1, "disagree": 0}, "mean_difference": -0.135, "mean_absolute_difference_as_percent_of_the_mean_size": 17.8, "mean_absolute_difference_in_changes_between_members_as_percent_of_their_mean_size": 32.4}}}, {"quantity": "the film's energy over the compound's usual crystal, against free NH3 at 0 K, in meV per cation", "methods_and_checks": ["Single points, in VASP unless another code is named, on r²SCAN+rVV10 structures that the learned potential PET-MAD searched, at 0 K with static nuclei. One-shot HSE06 is HSE06's energy and levels on r²SCAN+rVV10's orbitals, without self-consistency. r²SCAN+rVV10's adsorption energies of water, with no vibrations, against 10 heats measured on oxides' powders: 39% off on average (our mark is 25%), and 10 are too large in size; the changes between them are 59% off (mark 50%), and 26 of 33 go the right way. This missed our marks. r²SCAN+rVV10's adsorption energies of water and ammonia, with no vibrations, against 6 from thermal desorption off single faces of TiO2 and MgO: 24% off on average (our mark is 25%), and 5 are too large in size; the changes between them are 40% off (mark 50%), and 6 of 6 go the right way. This met our marks. r²SCAN+rVV10's surface energies with water, against 7 measured on powders: 62% off on average (our mark is 25%), and 0 are too large in size; the changes between them are 92% off (mark 50%), and 13 of 17 go the right way. This missed our marks. A search with twice the effort, from another seed, found a lower form, by over 0.02 J/m², in 3 of 34 films with an ending or moved ions that keep their phase. The largest gain was 0.09 J/m², or 8% of their mean surface energy. The records give the forms so found, but a film with no such start may have missed as much."], "members": [{"member": "1 × (NH3 taken up) on each face", "note": "A film that we count as having left this phase is 0.09 J/m² lower in r²SCAN+rVV10. The bare film that its change counts from is only metastable, 0.30 J/m² over one that has left the phase, in r²SCAN+rVV10.", "r²SCAN+rVV10": 434.4, "r²SCAN": 400.1, "PBEsol": 365.7, "LDA": 363.5, "one-shot HSE06": 387.4}, {"member": "3 × (NH3 taken up) on each face", "note": "The bare film that its change counts from is only metastable, 0.30 J/m² over one that has left the phase, in r²SCAN+rVV10. Some of its molecules are on no cation, and its levels depend on how those are turned, so they aren't compared.", "r²SCAN+rVV10": 195.7, "r²SCAN": 200.4, "PBEsol": 170.5, "LDA": 92.6, "one-shot HSE06": 226.3}], "agreement": {"margin": 3.0, "all methods": {"on_each_member's_sign": {"agree": 2, "disagree": 0}, "on_each_pair's_order": {"agree": 1, "disagree": 0}}, "r²SCAN against r²SCAN+rVV10": {"on_each_member's_sign": {"agree": 2, "disagree": 0}, "on_each_pair's_order": {"agree": 1, "disagree": 0}, "mean_difference": -14.8, "mean_absolute_difference_as_percent_of_the_mean_size": 6.2, "mean_absolute_difference_in_changes_between_members_as_percent_of_their_mean_size": 16.3}, "PBEsol against r²SCAN+rVV10": {"on_each_member's_sign": {"agree": 2, "disagree": 0}, "on_each_pair's_order": {"agree": 1, "disagree": 0}, "mean_difference": -46.9, "mean_absolute_difference_as_percent_of_the_mean_size": 14.9, "mean_absolute_difference_in_changes_between_members_as_percent_of_their_mean_size": 18.2}, "LDA against r²SCAN+rVV10": {"on_each_member's_sign": {"agree": 2, "disagree": 0}, "on_each_pair's_order": {"agree": 1, "disagree": 0}, "mean_difference": -87.0, "mean_absolute_difference_as_percent_of_the_mean_size": 27.6, "mean_absolute_difference_in_changes_between_members_as_percent_of_their_mean_size": 13.5}, "one-shot HSE06 against r²SCAN+rVV10": {"on_each_member's_sign": {"agree": 2, "disagree": 0}, "on_each_pair's_order": {"agree": 1, "disagree": 0}, "mean_difference": -8.2, "mean_absolute_difference_as_percent_of_the_mean_size": 12.3, "mean_absolute_difference_in_changes_between_members_as_percent_of_their_mean_size": 32.5}}}, {"quantity": "the energy of the change from the bare film, against free NH3 at 0 K, in eV for each (NH3 taken up)", "methods_and_checks": ["Single points, in VASP unless another code is named, on r²SCAN+rVV10 structures that the learned potential PET-MAD searched, at 0 K with static nuclei. One-shot HSE06 is HSE06's energy and levels on r²SCAN+rVV10's orbitals, without self-consistency. r²SCAN+rVV10's adsorption energies of water, with no vibrations, against 10 heats measured on oxides' powders: 39% off on average (our mark is 25%), and 10 are too large in size; the changes between them are 59% off (mark 50%), and 26 of 33 go the right way. This missed our marks. r²SCAN+rVV10's adsorption energies of water and ammonia, with no vibrations, against 6 from thermal desorption off single faces of TiO2 and MgO: 24% off on average (our mark is 25%), and 5 are too large in size; the changes between them are 40% off (mark 50%), and 6 of 6 go the right way. This met our marks. r²SCAN+rVV10's surface energies with water, against 7 measured on powders: 62% off on average (our mark is 25%), and 0 are too large in size; the changes between them are 92% off (mark 50%), and 13 of 17 go the right way. This missed our marks. A search with twice the effort, from another seed, found a lower form, by over 0.02 J/m², in 3 of 34 films with an ending or moved ions that keep their phase. The largest gain was 0.09 J/m², or 8% of their mean surface energy. The records give the forms so found, but a film with no such start may have missed as much."], "members": [{"member": "1 × (NH3 taken up) on each face", "note": "A film that we count as having left this phase is 0.09 J/m² lower in r²SCAN+rVV10. The bare film that its change counts from is only metastable, 0.30 J/m² over one that has left the phase, in r²SCAN+rVV10.", "r²SCAN+rVV10": -1.683, "r²SCAN": -1.52, "PBEsol": -1.515, "LDA": -2.009, "one-shot HSE06": -1.479}, {"member": "3 × (NH3 taken up) on each face", "note": "The bare film that its change counts from is only metastable, 0.30 J/m² over one that has left the phase, in r²SCAN+rVV10. Some of its molecules are on no cation, and its levels depend on how those are turned, so they aren't compared.", "r²SCAN+rVV10": -1.197, "r²SCAN": -1.039, "PBEsol": -1.026, "LDA": -1.392, "one-shot HSE06": -0.923}], "agreement": {"margin": 0.03, "all methods": {"on_each_member's_sign": {"agree": 2, "disagree": 0}, "on_each_pair's_order": {"agree": 1, "disagree": 0}}, "r²SCAN against r²SCAN+rVV10": {"on_each_member's_sign": {"agree": 2, "disagree": 0}, "on_each_pair's_order": {"agree": 1, "disagree": 0}, "mean_difference": 0.161, "mean_absolute_difference_as_percent_of_the_mean_size": 11.1, "mean_absolute_difference_in_changes_between_members_as_percent_of_their_mean_size": 1.0}, "PBEsol against r²SCAN+rVV10": {"on_each_member's_sign": {"agree": 2, "disagree": 0}, "on_each_pair's_order": {"agree": 1, "disagree": 0}, "mean_difference": 0.17, "mean_absolute_difference_as_percent_of_the_mean_size": 11.8, "mean_absolute_difference_in_changes_between_members_as_percent_of_their_mean_size": 0.6}, "LDA against r²SCAN+rVV10": {"on_each_member's_sign": {"agree": 2, "disagree": 0}, "on_each_pair's_order": {"agree": 1, "disagree": 0}, "mean_difference": -0.26, "mean_absolute_difference_as_percent_of_the_mean_size": 18.1, "mean_absolute_difference_in_changes_between_members_as_percent_of_their_mean_size": 27.0}, "one-shot HSE06 against r²SCAN+rVV10": {"on_each_member's_sign": {"agree": 2, "disagree": 0}, "on_each_pair's_order": {"agree": 1, "disagree": 0}, "mean_difference": 0.239, "mean_absolute_difference_as_percent_of_the_mean_size": 16.6, "mean_absolute_difference_in_changes_between_members_as_percent_of_their_mean_size": 14.4}}}, {"quantity": "the mean surface energy of its two faces, against free HF and H2O at 0 K, in J/m²", "methods_and_checks": ["Single points, in VASP unless another code is named, on r²SCAN+rVV10 structures that the learned potential PET-MAD searched, at 0 K with static nuclei. One-shot HSE06 is HSE06's energy and levels on r²SCAN+rVV10's orbitals, without self-consistency. It hasn't been checked against measurements. A search with twice the effort, from another seed, found a lower form, by over 0.02 J/m², in 3 of 34 films with an ending or moved ions that keep their phase. The largest gain was 0.09 J/m², or 8% of their mean surface energy. The records give the forms so found, but a film with no such start may have missed as much."], "members": [{"member": "1 × (O replaced by 2 F) on each face", "note": "A film that we count as having left this phase is 0.05 J/m² lower in r²SCAN+rVV10. The bare film that its change counts from is only metastable, 0.30 J/m² over one that has left the phase, in r²SCAN+rVV10.", "r²SCAN+rVV10": 0.502, "r²SCAN": 0.273, "PBEsol": 0.281, "LDA": 0.412, "one-shot HSE06": 0.21, "HSE06": 0.205}, {"member": "2 × (O replaced by 2 F) on each face", "note": "A film that we count as having left this phase is 0.15 J/m² lower in r²SCAN+rVV10. Any faces with which it leaves its phase are passed over, so its faces needn't be those that it has at other thicknesses. The bare film that its change counts from is only metastable, 0.30 J/m² over one that has left the phase, in r²SCAN+rVV10.", "r²SCAN+rVV10": -0.289, "r²SCAN": -0.488, "PBEsol": -0.389, "LDA": -0.365, "one-shot HSE06": -0.464}, {"member": "3 × (O replaced by 2 F) on each face", "note": "It was cut through a plane of cations, which left at least one face grooved or stepped, with its outer plane only partly filled. Its layers here are equal groups of cations in order of their heights as cut, and one may span two planes. It lies on another cut of the crystal than the one that breaks the fewest bonds, on which it ended higher or left its phase. Like films may lie on either cut, and a difference between them can be mainly due to that. The bare film that its change counts from lies on another cut of the crystal, so that change includes rearranging the film from one cut to the other. The bare film that its change counts from is only metastable, 0.30 J/m² over one that has left the phase, in r²SCAN+rVV10.", "r²SCAN+rVV10": -1.065, "r²SCAN": -1.235, "PBEsol": -1.026, "LDA": -1.13, "one-shot HSE06": -1.109}], "agreement": {"margin": 0.02, "all methods": {"on_each_member's_sign": {"agree": 3, "disagree": 0}, "on_each_pair's_order": {"agree": 3, "disagree": 0}}, "r²SCAN against r²SCAN+rVV10": {"on_each_member's_sign": {"agree": 3, "disagree": 0}, "on_each_pair's_order": {"agree": 3, "disagree": 0}, "mean_difference": -0.199, "mean_absolute_difference_as_percent_of_the_mean_size": 32.2, "mean_absolute_difference_in_changes_between_members_as_percent_of_their_mean_size": 3.8}, "PBEsol against r²SCAN+rVV10": {"on_each_member's_sign": {"agree": 3, "disagree": 0}, "on_each_pair's_order": {"agree": 3, "disagree": 0}, "mean_difference": -0.094, "mean_absolute_difference_as_percent_of_the_mean_size": 19.4, "mean_absolute_difference_in_changes_between_members_as_percent_of_their_mean_size": 16.6}, "LDA against r²SCAN+rVV10": {"on_each_member's_sign": {"agree": 3, "disagree": 0}, "on_each_pair's_order": {"agree": 3, "disagree": 0}, "mean_difference": -0.077, "mean_absolute_difference_as_percent_of_the_mean_size": 12.4, "mean_absolute_difference_in_changes_between_members_as_percent_of_their_mean_size": 1.6}, "one-shot HSE06 against r²SCAN+rVV10": {"on_each_member's_sign": {"agree": 3, "disagree": 0}, "on_each_pair's_order": {"agree": 3, "disagree": 0}, "mean_difference": -0.17, "mean_absolute_difference_as_percent_of_the_mean_size": 27.5, "mean_absolute_difference_in_changes_between_members_as_percent_of_their_mean_size": 15.8}}}, {"quantity": "the film's energy over the compound's usual crystal, against free HF and H2O at 0 K, in meV per cation", "methods_and_checks": ["Single points, in VASP unless another code is named, on r²SCAN+rVV10 structures that the learned potential PET-MAD searched, at 0 K with static nuclei. One-shot HSE06 is HSE06's energy and levels on r²SCAN+rVV10's orbitals, without self-consistency. It hasn't been checked against measurements. A search with twice the effort, from another seed, found a lower form, by over 0.02 J/m², in 3 of 34 films with an ending or moved ions that keep their phase. The largest gain was 0.09 J/m², or 8% of their mean surface energy. The records give the forms so found, but a film with no such start may have missed as much."], "members": [{"member": "1 × (O replaced by 2 F) on each face", "note": "A film that we count as having left this phase is 0.05 J/m² lower in r²SCAN+rVV10. The bare film that its change counts from is only metastable, 0.30 J/m² over one that has left the phase, in r²SCAN+rVV10.", "r²SCAN+rVV10": 239.9, "r²SCAN": 192.6, "PBEsol": 188.0, "LDA": 203.7, "one-shot HSE06": 186.3, "HSE06": 183.7}, {"member": "2 × (O replaced by 2 F) on each face", "note": "A film that we count as having left this phase is 0.15 J/m² lower in r²SCAN+rVV10. Any faces with which it leaves its phase are passed over, so its faces needn't be those that it has at other thicknesses. The bare film that its change counts from is only metastable, 0.30 J/m² over one that has left the phase, in r²SCAN+rVV10.", "r²SCAN+rVV10": 11.0, "r²SCAN": -27.5, "PBEsol": -6.0, "LDA": -21.2, "one-shot HSE06": -8.7}, {"member": "3 × (O replaced by 2 F) on each face", "note": "It was cut through a plane of cations, which left at least one face grooved or stepped, with its outer plane only partly filled. Its layers here are equal groups of cations in order of their heights as cut, and one may span two planes. It lies on another cut of the crystal than the one that breaks the fewest bonds, on which it ended higher or left its phase. Like films may lie on either cut, and a difference between them can be mainly due to that. The bare film that its change counts from lies on another cut of the crystal, so that change includes rearranging the film from one cut to the other. The bare film that its change counts from is only metastable, 0.30 J/m² over one that has left the phase, in r²SCAN+rVV10.", "r²SCAN+rVV10": -213.7, "r²SCAN": -243.8, "PBEsol": -190.4, "LDA": -242.6, "one-shot HSE06": -195.4}], "agreement": {"margin": 3.0, "all methods": {"on_each_member's_sign": {"agree": 2, "disagree": 1}, "on_each_pair's_order": {"agree": 3, "disagree": 0}}, "r²SCAN against r²SCAN+rVV10": {"on_each_member's_sign": {"agree": 2, "disagree": 1}, "on_each_pair's_order": {"agree": 3, "disagree": 0}, "mean_difference": -38.6, "mean_absolute_difference_as_percent_of_the_mean_size": 24.9, "mean_absolute_difference_in_changes_between_members_as_percent_of_their_mean_size": 3.8}, "PBEsol against r²SCAN+rVV10": {"on_each_member's_sign": {"agree": 2, "disagree": 1}, "on_each_pair's_order": {"agree": 3, "disagree": 0}, "mean_difference": -15.2, "mean_absolute_difference_as_percent_of_the_mean_size": 19.8, "mean_absolute_difference_in_changes_between_members_as_percent_of_their_mean_size": 16.6}, "LDA against r²SCAN+rVV10": {"on_each_member's_sign": {"agree": 2, "disagree": 1}, "on_each_pair's_order": {"agree": 3, "disagree": 0}, "mean_difference": -32.4, "mean_absolute_difference_as_percent_of_the_mean_size": 20.9, "mean_absolute_difference_in_changes_between_members_as_percent_of_their_mean_size": 1.6}, "one-shot HSE06 against r²SCAN+rVV10": {"on_each_member's_sign": {"agree": 2, "disagree": 1}, "on_each_pair's_order": {"agree": 3, "disagree": 0}, "mean_difference": -18.3, "mean_absolute_difference_as_percent_of_the_mean_size": 19.7, "mean_absolute_difference_in_changes_between_members_as_percent_of_their_mean_size": 15.9}}}, {"quantity": "the energy of the change from the bare film, against free HF and H2O at 0 K, in eV for each (O replaced by 2 F)", "methods_and_checks": ["Single points, in VASP unless another code is named, on r²SCAN+rVV10 structures that the learned potential PET-MAD searched, at 0 K with static nuclei. One-shot HSE06 is HSE06's energy and levels on r²SCAN+rVV10's orbitals, without self-consistency. It hasn't been checked against measurements. A search with twice the effort, from another seed, found a lower form, by over 0.02 J/m², in 3 of 34 films with an ending or moved ions that keep their phase. The largest gain was 0.09 J/m², or 8% of their mean surface energy. The records give the forms so found, but a film with no such start may have missed as much."], "members": [{"member": "1 × (O replaced by 2 F) on each face", "note": "A film that we count as having left this phase is 0.05 J/m² lower in r²SCAN+rVV10. The bare film that its change counts from is only metastable, 0.30 J/m² over one that has left the phase, in r²SCAN+rVV10.", "r²SCAN+rVV10": -3.239, "r²SCAN": -3.18, "PBEsol": -2.937, "LDA": -3.288, "one-shot HSE06": -3.087, "HSE06": -3.097}, {"member": "2 × (O replaced by 2 F) on each face", "note": "A film that we count as having left this phase is 0.15 J/m² lower in r²SCAN+rVV10. Any faces with which it leaves its phase are passed over, so its faces needn't be those that it has at other thicknesses. The bare film that its change counts from is only metastable, 0.30 J/m² over one that has left the phase, in r²SCAN+rVV10.", "r²SCAN+rVV10": -2.535, "r²SCAN": -2.47, "PBEsol": -2.245, "LDA": -2.543, "one-shot HSE06": -2.324}, {"member": "3 × (O replaced by 2 F) on each face", "note": "It was cut through a plane of cations, which left at least one face grooved or stepped, with its outer plane only partly filled. Its layers here are equal groups of cations in order of their heights as cut, and one may span two planes. It lies on another cut of the crystal than the one that breaks the fewest bonds, on which it ended higher or left its phase. Like films may lie on either cut, and a difference between them can be mainly due to that. The bare film that its change counts from lies on another cut of the crystal, so that change includes rearranging the film from one cut to the other. The bare film that its change counts from is only metastable, 0.30 J/m² over one that has left the phase, in r²SCAN+rVV10.", "r²SCAN+rVV10": -2.289, "r²SCAN": -2.224, "PBEsol": -1.988, "LDA": -2.286, "one-shot HSE06": -2.047}], "agreement": {"margin": 0.03, "all methods": {"on_each_member's_sign": {"agree": 3, "disagree": 0}, "on_each_pair's_order": {"agree": 3, "disagree": 0}}, "r²SCAN against r²SCAN+rVV10": {"on_each_member's_sign": {"agree": 3, "disagree": 0}, "on_each_pair's_order": {"agree": 3, "disagree": 0}, "mean_difference": 0.063, "mean_absolute_difference_as_percent_of_the_mean_size": 2.3, "mean_absolute_difference_in_changes_between_members_as_percent_of_their_mean_size": 0.6}, "PBEsol against r²SCAN+rVV10": {"on_each_member's_sign": {"agree": 3, "disagree": 0}, "on_each_pair's_order": {"agree": 3, "disagree": 0}, "mean_difference": 0.298, "mean_absolute_difference_as_percent_of_the_mean_size": 11.1, "mean_absolute_difference_in_changes_between_members_as_percent_of_their_mean_size": 1.3}, "LDA against r²SCAN+rVV10": {"on_each_member's_sign": {"agree": 3, "disagree": 0}, "on_each_pair's_order": {"agree": 3, "disagree": 0}, "mean_difference": -0.018, "mean_absolute_difference_as_percent_of_the_mean_size": 0.7, "mean_absolute_difference_in_changes_between_members_as_percent_of_their_mean_size": 5.5}, "one-shot HSE06 against r²SCAN+rVV10": {"on_each_member's_sign": {"agree": 3, "disagree": 0}, "on_each_pair's_order": {"agree": 3, "disagree": 0}, "mean_difference": 0.202, "mean_absolute_difference_as_percent_of_the_mean_size": 7.5, "mean_absolute_difference_in_changes_between_members_as_percent_of_their_mean_size": 9.5}}}, {"quantity": "the mean surface energy of its two faces, against free NH3 and H2O at 0 K, in J/m²", "methods_and_checks": ["Single points, in VASP unless another code is named, on r²SCAN+rVV10 structures that the learned potential PET-MAD searched, at 0 K with static nuclei. One-shot HSE06 is HSE06's energy and levels on r²SCAN+rVV10's orbitals, without self-consistency. It hasn't been checked against measurements. A search with twice the effort, from another seed, found a lower form, by over 0.02 J/m², in 3 of 34 films with an ending or moved ions that keep their phase. The largest gain was 0.09 J/m², or 8% of their mean surface energy. The records give the forms so found, but a film with no such start may have missed as much."], "members": [{"member": "1 × (O replaced by NH) on each face", "note": "A film that we count as having left this phase is 0.11 J/m² lower in r²SCAN+rVV10. Any faces with which it leaves its phase are passed over, so its faces needn't be those that it has at other thicknesses. The bare film that its change counts from is only metastable, 0.30 J/m² over one that has left the phase, in r²SCAN+rVV10.", "r²SCAN+rVV10": 2.228, "r²SCAN": 1.989, "PBEsol": 1.816, "LDA": 2.088, "one-shot HSE06": 1.824, "HSE06": 1.822}, {"member": "3 × (O replaced by NH) on each face", "note": "A film that we count as having left this phase is 0.11 J/m² lower in r²SCAN+rVV10. Any faces with which it leaves its phase are passed over, so its faces needn't be those that it has at other thicknesses. The bare film that its change counts from is only metastable, 0.30 J/m² over one that has left the phase, in r²SCAN+rVV10.", "r²SCAN+rVV10": 3.042, "r²SCAN": 2.83, "PBEsol": 2.574, "LDA": 2.844, "one-shot HSE06": 2.603, "HSE06": 2.603}, {"member": "1 × (3 O replaced by 2 N) on each face", "note": "A film that we count as having left this phase is 0.16 J/m² lower in r²SCAN+rVV10. Any faces with which it leaves its phase are passed over, so its faces needn't be those that it has at other thicknesses. The bare film that its change counts from is only metastable, 0.30 J/m² over one that has left the phase, in r²SCAN+rVV10.", "r²SCAN+rVV10": 3.85, "r²SCAN": 3.564, "PBEsol": 3.262, "LDA": 3.664, "one-shot HSE06": 3.266, "HSE06": 3.265}], "agreement": {"margin": 0.02, "all methods": {"on_each_member's_sign": {"agree": 3, "disagree": 0}, "on_each_pair's_order": {"agree": 3, "disagree": 0}}, "r²SCAN against r²SCAN+rVV10": {"on_each_member's_sign": {"agree": 3, "disagree": 0}, "on_each_pair's_order": {"agree": 3, "disagree": 0}, "mean_difference": -0.246, "mean_absolute_difference_as_percent_of_the_mean_size": 8.1, "mean_absolute_difference_in_changes_between_members_as_percent_of_their_mean_size": 4.6}, "PBEsol against r²SCAN+rVV10": {"on_each_member's_sign": {"agree": 3, "disagree": 0}, "on_each_pair's_order": {"agree": 3, "disagree": 0}, "mean_difference": -0.489, "mean_absolute_difference_as_percent_of_the_mean_size": 16.1, "mean_absolute_difference_in_changes_between_members_as_percent_of_their_mean_size": 10.9}, "LDA against r²SCAN+rVV10": {"on_each_member's_sign": {"agree": 3, "disagree": 0}, "on_each_pair's_order": {"agree": 3, "disagree": 0}, "mean_difference": -0.175, "mean_absolute_difference_as_percent_of_the_mean_size": 5.7, "mean_absolute_difference_in_changes_between_members_as_percent_of_their_mean_size": 3.6}, "one-shot HSE06 against r²SCAN+rVV10": {"on_each_member's_sign": {"agree": 3, "disagree": 0}, "on_each_pair's_order": {"agree": 3, "disagree": 0}, "mean_difference": -0.476, "mean_absolute_difference_as_percent_of_the_mean_size": 15.6, "mean_absolute_difference_in_changes_between_members_as_percent_of_their_mean_size": 11.1}, "HSE06 against r²SCAN+rVV10": {"on_each_member's_sign": {"agree": 3, "disagree": 0}, "on_each_pair's_order": {"agree": 3, "disagree": 0}, "mean_difference": -0.477, "mean_absolute_difference_as_percent_of_the_mean_size": 15.7, "mean_absolute_difference_in_changes_between_members_as_percent_of_their_mean_size": 11.0}}}, {"quantity": "the film's energy over the compound's usual crystal, against free NH3 and H2O at 0 K, in meV per cation", "methods_and_checks": ["Single points, in VASP unless another code is named, on r²SCAN+rVV10 structures that the learned potential PET-MAD searched, at 0 K with static nuclei. One-shot HSE06 is HSE06's energy and levels on r²SCAN+rVV10's orbitals, without self-consistency. It hasn't been checked against measurements. A search with twice the effort, from another seed, found a lower form, by over 0.02 J/m², in 3 of 34 films with an ending or moved ions that keep their phase. The largest gain was 0.09 J/m², or 8% of their mean surface energy. The records give the forms so found, but a film with no such start may have missed as much."], "members": [{"member": "1 × (O replaced by NH) on each face", "note": "A film that we count as having left this phase is 0.11 J/m² lower in r²SCAN+rVV10. Any faces with which it leaves its phase are passed over, so its faces needn't be those that it has at other thicknesses. The bare film that its change counts from is only metastable, 0.30 J/m² over one that has left the phase, in r²SCAN+rVV10.", "r²SCAN+rVV10": 739.2, "r²SCAN": 689.4, "PBEsol": 632.2, "LDA": 688.9, "one-shot HSE06": 653.4, "HSE06": 651.6}, {"member": "3 × (O replaced by NH) on each face", "note": "A film that we count as having left this phase is 0.11 J/m² lower in r²SCAN+rVV10. Any faces with which it leaves its phase are passed over, so its faces needn't be those that it has at other thicknesses. The bare film that its change counts from is only metastable, 0.30 J/m² over one that has left the phase, in r²SCAN+rVV10.", "r²SCAN+rVV10": 975.0, "r²SCAN": 932.8, "PBEsol": 851.7, "LDA": 907.5, "one-shot HSE06": 878.9, "HSE06": 877.6}, {"member": "1 × (3 O replaced by 2 N) on each face", "note": "A film that we count as having left this phase is 0.16 J/m² lower in r²SCAN+rVV10. Any faces with which it leaves its phase are passed over, so its faces needn't be those that it has at other thicknesses. The bare film that its change counts from is only metastable, 0.30 J/m² over one that has left the phase, in r²SCAN+rVV10.", "r²SCAN+rVV10": 1208.8, "r²SCAN": 1145.2, "PBEsol": 1050.8, "LDA": 1144.9, "one-shot HSE06": 1070.7, "HSE06": 1069.1}], "agreement": {"margin": 3.0, "all methods": {"on_each_member's_sign": {"agree": 3, "disagree": 0}, "on_each_pair's_order": {"agree": 3, "disagree": 0}}, "r²SCAN against r²SCAN+rVV10": {"on_each_member's_sign": {"agree": 3, "disagree": 0}, "on_each_pair's_order": {"agree": 3, "disagree": 0}, "mean_difference": -51.9, "mean_absolute_difference_as_percent_of_the_mean_size": 5.3, "mean_absolute_difference_in_changes_between_members_as_percent_of_their_mean_size": 4.6}, "PBEsol against r²SCAN+rVV10": {"on_each_member's_sign": {"agree": 3, "disagree": 0}, "on_each_pair's_order": {"agree": 3, "disagree": 0}, "mean_difference": -129.0, "mean_absolute_difference_as_percent_of_the_mean_size": 13.3, "mean_absolute_difference_in_changes_between_members_as_percent_of_their_mean_size": 10.9}, "LDA against r²SCAN+rVV10": {"on_each_member's_sign": {"agree": 3, "disagree": 0}, "on_each_pair's_order": {"agree": 3, "disagree": 0}, "mean_difference": -60.6, "mean_absolute_difference_as_percent_of_the_mean_size": 6.2, "mean_absolute_difference_in_changes_between_members_as_percent_of_their_mean_size": 3.7}, "one-shot HSE06 against r²SCAN+rVV10": {"on_each_member's_sign": {"agree": 3, "disagree": 0}, "on_each_pair's_order": {"agree": 3, "disagree": 0}, "mean_difference": -107.0, "mean_absolute_difference_as_percent_of_the_mean_size": 10.9, "mean_absolute_difference_in_changes_between_members_as_percent_of_their_mean_size": 11.1}, "HSE06 against r²SCAN+rVV10": {"on_each_member's_sign": {"agree": 3, "disagree": 0}, "on_each_pair's_order": {"agree": 3, "disagree": 0}, "mean_difference": -108.0, "mean_absolute_difference_as_percent_of_the_mean_size": 11.1, "mean_absolute_difference_in_changes_between_members_as_percent_of_their_mean_size": 11.1}}}, {"quantity": "the energy of the change from the bare film, against free NH3 and H2O at 0 K, in eV for each (O replaced by NH)", "methods_and_checks": ["Single points, in VASP unless another code is named, on r²SCAN+rVV10 structures that the learned potential PET-MAD searched, at 0 K with static nuclei. One-shot HSE06 is HSE06's energy and levels on r²SCAN+rVV10's orbitals, without self-consistency. It hasn't been checked against measurements. A search with twice the effort, from another seed, found a lower form, by over 0.02 J/m², in 3 of 34 films with an ending or moved ions that keep their phase. The largest gain was 0.09 J/m², or 8% of their mean surface energy. The records give the forms so found, but a film with no such start may have missed as much."], "members": [{"member": "1 × (O replaced by NH) on each face", "note": "A film that we count as having left this phase is 0.11 J/m² lower in r²SCAN+rVV10. Any faces with which it leaves its phase are passed over, so its faces needn't be those that it has at other thicknesses. The bare film that its change counts from is only metastable, 0.30 J/m² over one that has left the phase, in r²SCAN+rVV10.", "r²SCAN+rVV10": 0.756, "r²SCAN": 0.795, "PBEsol": 0.616, "LDA": 0.594, "one-shot HSE06": 0.65, "HSE06": 0.646}, {"member": "3 × (O replaced by NH) on each face", "note": "A film that we count as having left this phase is 0.11 J/m² lower in r²SCAN+rVV10. Any faces with which it leaves its phase are passed over, so its faces needn't be those that it has at other thicknesses. The bare film that its change counts from is only metastable, 0.30 J/m² over one that has left the phase, in r²SCAN+rVV10.", "r²SCAN+rVV10": 0.881, "r²SCAN": 0.914, "PBEsol": 0.791, "LDA": 0.781, "one-shot HSE06": 0.818, "HSE06": 0.818}], "agreement": {"margin": 0.03, "all methods": {"on_each_member's_sign": {"agree": 2, "disagree": 0}, "on_each_pair's_order": {"agree": 1, "disagree": 0}}, "r²SCAN against r²SCAN+rVV10": {"on_each_member's_sign": {"agree": 2, "disagree": 0}, "on_each_pair's_order": {"agree": 1, "disagree": 0}, "mean_difference": 0.036, "mean_absolute_difference_as_percent_of_the_mean_size": 4.4, "mean_absolute_difference_in_changes_between_members_as_percent_of_their_mean_size": 4.8}, "PBEsol against r²SCAN+rVV10": {"on_each_member's_sign": {"agree": 2, "disagree": 0}, "on_each_pair's_order": {"agree": 1, "disagree": 0}, "mean_difference": -0.115, "mean_absolute_difference_as_percent_of_the_mean_size": 14.1, "mean_absolute_difference_in_changes_between_members_as_percent_of_their_mean_size": 40.0}, "LDA against r²SCAN+rVV10": {"on_each_member's_sign": {"agree": 2, "disagree": 0}, "on_each_pair's_order": {"agree": 1, "disagree": 0}, "mean_difference": -0.131, "mean_absolute_difference_as_percent_of_the_mean_size": 16.0, "mean_absolute_difference_in_changes_between_members_as_percent_of_their_mean_size": 49.6}, "one-shot HSE06 against r²SCAN+rVV10": {"on_each_member's_sign": {"agree": 2, "disagree": 0}, "on_each_pair's_order": {"agree": 1, "disagree": 0}, "mean_difference": -0.0845, "mean_absolute_difference_as_percent_of_the_mean_size": 10.3, "mean_absolute_difference_in_changes_between_members_as_percent_of_their_mean_size": 34.4}, "HSE06 against r²SCAN+rVV10": {"on_each_member's_sign": {"agree": 2, "disagree": 0}, "on_each_pair's_order": {"agree": 1, "disagree": 0}, "mean_difference": -0.0865, "mean_absolute_difference_as_percent_of_the_mean_size": 10.6, "mean_absolute_difference_in_changes_between_members_as_percent_of_their_mean_size": 37.6}}}, {"quantity": "the mean surface energy of its two faces, against free O2 at 0 K, in J/m²", "methods_and_checks": ["Single points, in VASP unless another code is named, on r²SCAN+rVV10 structures that the learned potential PET-MAD searched, at 0 K with static nuclei. One-shot HSE06 is HSE06's energy and levels on r²SCAN+rVV10's orbitals, without self-consistency. It hasn't been checked against measurements. A search with twice the effort, from another seed, found a lower form, by over 0.02 J/m², in 3 of 34 films with an ending or moved ions that keep their phase. The largest gain was 0.09 J/m², or 8% of their mean surface energy. The records give the forms so found, but a film with no such start may have missed as much."], "members": [{"member": "1 × (O added as a peroxide) on each face", "note": "A film that we count as having left this phase is 0.25 J/m² lower in r²SCAN+rVV10. Any faces with which it leaves its phase are passed over, so its faces needn't be those that it has at other thicknesses. The bare film that its change counts from is only metastable, 0.30 J/m² over one that has left the phase, in r²SCAN+rVV10.", "r²SCAN+rVV10": 1.852, "r²SCAN": 1.656, "PBEsol": 1.47, "LDA": 1.567, "one-shot HSE06": 1.609, "HSE06": 1.6}, {"member": "3 × (O added as a peroxide) on each face", "note": "A film that we count as having left this phase is 0.21 J/m² lower in r²SCAN+rVV10. Any faces with which it leaves its phase are passed over, so its faces needn't be those that it has at other thicknesses. The bare film that its change counts from is only metastable, 0.30 J/m² over one that has left the phase, in r²SCAN+rVV10.", "r²SCAN+rVV10": 2.357, "r²SCAN": 2.235, "PBEsol": 1.951, "LDA": 1.838, "one-shot HSE06": 2.263}], "agreement": {"margin": 0.02, "all methods": {"on_each_member's_sign": {"agree": 2, "disagree": 0}, "on_each_pair's_order": {"agree": 1, "disagree": 0}}, "r²SCAN against r²SCAN+rVV10": {"on_each_member's_sign": {"agree": 2, "disagree": 0}, "on_each_pair's_order": {"agree": 1, "disagree": 0}, "mean_difference": -0.159, "mean_absolute_difference_as_percent_of_the_mean_size": 7.6, "mean_absolute_difference_in_changes_between_members_as_percent_of_their_mean_size": 14.7}, "PBEsol against r²SCAN+rVV10": {"on_each_member's_sign": {"agree": 2, "disagree": 0}, "on_each_pair's_order": {"agree": 1, "disagree": 0}, "mean_difference": -0.394, "mean_absolute_difference_as_percent_of_the_mean_size": 18.7, "mean_absolute_difference_in_changes_between_members_as_percent_of_their_mean_size": 4.8}, "LDA against r²SCAN+rVV10": {"on_each_member's_sign": {"agree": 2, "disagree": 0}, "on_each_pair's_order": {"agree": 1, "disagree": 0}, "mean_difference": -0.402, "mean_absolute_difference_as_percent_of_the_mean_size": 19.1, "mean_absolute_difference_in_changes_between_members_as_percent_of_their_mean_size": 46.3}, "one-shot HSE06 against r²SCAN+rVV10": {"on_each_member's_sign": {"agree": 2, "disagree": 0}, "on_each_pair's_order": {"agree": 1, "disagree": 0}, "mean_difference": -0.169, "mean_absolute_difference_as_percent_of_the_mean_size": 8.0, "mean_absolute_difference_in_changes_between_members_as_percent_of_their_mean_size": 29.5}}}, {"quantity": "the film's energy over the compound's usual crystal, against free O2 at 0 K, in meV per cation", "methods_and_checks": ["Single points, in VASP unless another code is named, on r²SCAN+rVV10 structures that the learned potential PET-MAD searched, at 0 K with static nuclei. One-shot HSE06 is HSE06's energy and levels on r²SCAN+rVV10's orbitals, without self-consistency. It hasn't been checked against measurements. A search with twice the effort, from another seed, found a lower form, by over 0.02 J/m², in 3 of 34 films with an ending or moved ions that keep their phase. The largest gain was 0.09 J/m², or 8% of their mean surface energy. The records give the forms so found, but a film with no such start may have missed as much."], "members": [{"member": "1 × (O added as a peroxide) on each face", "note": "A film that we count as having left this phase is 0.25 J/m² lower in r²SCAN+rVV10. Any faces with which it leaves its phase are passed over, so its faces needn't be those that it has at other thicknesses. The bare film that its change counts from is only metastable, 0.30 J/m² over one that has left the phase, in r²SCAN+rVV10.", "r²SCAN+rVV10": 630.6, "r²SCAN": 592.8, "PBEsol": 532.0, "LDA": 537.9, "one-shot HSE06": 591.1, "HSE06": 587.5}, {"member": "3 × (O added as a peroxide) on each face", "note": "A film that we count as having left this phase is 0.21 J/m² lower in r²SCAN+rVV10. Any faces with which it leaves its phase are passed over, so its faces needn't be those that it has at other thicknesses. The bare film that its change counts from is only metastable, 0.30 J/m² over one that has left the phase, in r²SCAN+rVV10.", "r²SCAN+rVV10": 776.7, "r²SCAN": 760.5, "PBEsol": 671.2, "LDA": 616.4, "one-shot HSE06": 780.6}], "agreement": {"margin": 3.0, "all methods": {"on_each_member's_sign": {"agree": 2, "disagree": 0}, "on_each_pair's_order": {"agree": 1, "disagree": 0}}, "r²SCAN against r²SCAN+rVV10": {"on_each_member's_sign": {"agree": 2, "disagree": 0}, "on_each_pair's_order": {"agree": 1, "disagree": 0}, "mean_difference": -27.0, "mean_absolute_difference_as_percent_of_the_mean_size": 3.8, "mean_absolute_difference_in_changes_between_members_as_percent_of_their_mean_size": 14.8}, "PBEsol against r²SCAN+rVV10": {"on_each_member's_sign": {"agree": 2, "disagree": 0}, "on_each_pair's_order": {"agree": 1, "disagree": 0}, "mean_difference": -102.0, "mean_absolute_difference_as_percent_of_the_mean_size": 14.5, "mean_absolute_difference_in_changes_between_members_as_percent_of_their_mean_size": 4.7}, "LDA against r²SCAN+rVV10": {"on_each_member's_sign": {"agree": 2, "disagree": 0}, "on_each_pair's_order": {"agree": 1, "disagree": 0}, "mean_difference": -127.0, "mean_absolute_difference_as_percent_of_the_mean_size": 18.0, "mean_absolute_difference_in_changes_between_members_as_percent_of_their_mean_size": 46.3}, "one-shot HSE06 against r²SCAN+rVV10": {"on_each_member's_sign": {"agree": 2, "disagree": 0}, "on_each_pair's_order": {"agree": 1, "disagree": 0}, "mean_difference": -17.8, "mean_absolute_difference_as_percent_of_the_mean_size": 3.1, "mean_absolute_difference_in_changes_between_members_as_percent_of_their_mean_size": 29.7}}}, {"quantity": "the energy of the change from the bare film, against free O2 at 0 K, in eV for each (O added as a peroxide)", "methods_and_checks": ["Single points, in VASP unless another code is named, on r²SCAN+rVV10 structures that the learned potential PET-MAD searched, at 0 K with static nuclei. One-shot HSE06 is HSE06's energy and levels on r²SCAN+rVV10's orbitals, without self-consistency. It hasn't been checked against measurements. A search with twice the effort, from another seed, found a lower form, by over 0.02 J/m², in 3 of 34 films with an ending or moved ions that keep their phase. The largest gain was 0.09 J/m², or 8% of their mean surface energy. The records give the forms so found, but a film with no such start may have missed as much."], "members": [{"member": "1 × (O added as a peroxide) on each face", "note": "A film that we count as having left this phase is 0.25 J/m² lower in r²SCAN+rVV10. Any faces with which it leaves its phase are passed over, so its faces needn't be those that it has at other thicknesses. The bare film that its change counts from is only metastable, 0.30 J/m² over one that has left the phase, in r²SCAN+rVV10.", "r²SCAN+rVV10": -0.113, "r²SCAN": 0.022, "PBEsol": -0.185, "LDA": -0.613, "one-shot HSE06": 0.151, "HSE06": 0.133}, {"member": "3 × (O added as a peroxide) on each face", "note": "A film that we count as having left this phase is 0.21 J/m² lower in r²SCAN+rVV10. Any faces with which it leaves its phase are passed over, so its faces needn't be those that it has at other thicknesses. The bare film that its change counts from is only metastable, 0.30 J/m² over one that has left the phase, in r²SCAN+rVV10.", "r²SCAN+rVV10": 0.352, "r²SCAN": 0.455, "PBEsol": 0.31, "LDA": 0.005, "one-shot HSE06": 0.556}], "agreement": {"margin": 0.03, "all methods": {"on_each_member's_sign": {"agree": 0, "disagree": 1, "too_close_to_tell": 1}, "on_each_pair's_order": {"agree": 1, "disagree": 0}}, "r²SCAN against r²SCAN+rVV10": {"on_each_member's_sign": {"agree": 1, "disagree": 0, "too_close_to_tell": 1}, "on_each_pair's_order": {"agree": 1, "disagree": 0}, "mean_difference": 0.119, "mean_absolute_difference_as_percent_of_the_mean_size": 51.2, "mean_absolute_difference_in_changes_between_members_as_percent_of_their_mean_size": 6.9}, "PBEsol against r²SCAN+rVV10": {"on_each_member's_sign": {"agree": 2, "disagree": 0}, "on_each_pair's_order": {"agree": 1, "disagree": 0}, "mean_difference": -0.057, "mean_absolute_difference_as_percent_of_the_mean_size": 24.5, "mean_absolute_difference_in_changes_between_members_as_percent_of_their_mean_size": 6.5}, "LDA against r²SCAN+rVV10": {"on_each_member's_sign": {"agree": 1, "disagree": 0, "too_close_to_tell": 1}, "on_each_pair's_order": {"agree": 1, "disagree": 0}, "mean_difference": -0.423, "mean_absolute_difference_as_percent_of_the_mean_size": 182.2, "mean_absolute_difference_in_changes_between_members_as_percent_of_their_mean_size": 32.9}, "one-shot HSE06 against r²SCAN+rVV10": {"on_each_member's_sign": {"agree": 1, "disagree": 1}, "on_each_pair's_order": {"agree": 1, "disagree": 0}, "mean_difference": 0.234, "mean_absolute_difference_as_percent_of_the_mean_size": 100.6, "mean_absolute_difference_in_changes_between_members_as_percent_of_their_mean_size": 12.9}}}]}